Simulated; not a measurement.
{"series": "On fluorides and fluorinated surfaces, a metal atom takes as many C₂H₅ as its valence", "what_changes": "the surface", "about": "These values are gathered from the members' own records, and the series may have further members that aren't given here. A pair of members is compared in the methods that have both. The methods disagree on it if two put it in opposite orders, each by more than any stated margin, and it's otherwise too close to tell if one is within that margin. Signs are counted likewise. A percentage is null where the mean size is within the margin. Agreement between methods doesn't show that they're right.", "quantities": [{"quantity": "the energy to take up the last ligand from its acid, in eV", "methods_and_checks": ["A model of a step in thermal atomic layer etching. Materials and reagents are varied systematically, so this pair needn't be a known or workable etch. Each value is the energy of its equation's right side less the left, so a large positive one is a very unfavourable step. What isn't in square brackets is a gas. Each gas is the one written molecule, though some would condense or form dimers, as those of Al and Ga do strongly. Plane-wave PAW DFT, with no zero-point terms. Learned potentials proposed the structures, r²SCAN+rVV10 converged them, and any other method is a single point on those. RPBE has no dispersion term, so can put a state that dispersion binds, as it does a large adsorbed molecule, far too high. This sort missed our check against the temperatures at which chlorosilanes and TiCl₄ begin to etch fluoride powders, which tests only an order. Over 17 cases, the energy of an atom's whole removal from one flat face in r²SCAN+rVV10 put 28 of 38 like pairs (74%) in the measured order, where the mark was 75% and chance gives 50%. Those cases rest on seven slabs, and no other ligand or sort of surface was tested. With two or more ligands on the atom, one search alone can miss a far lower form. "], "members": [{"member": "BaF₂(111)", "note": "[Ba with 1 C₂H₅] + C₂H₆ → [Ba with 2 C₂H₅] + HF. With 2 C₂H₅, a form with a ligand on a neighbouring atom may lie lower.", "r²SCAN+rVV10": 3.24, "HSE06-D3(BJ)": 3.09, "rev-vdW-DF2": 3.2, "RPBE": 3.51, "ωB97M-V": 3.17}, {"member": "CaF₂(111)", "note": "[Ca with 1 C₂H₅] + C₂H₆ → [Ca with 2 C₂H₅] + HF. With 2 C₂H₅, a form with a ligand on a neighbouring atom may lie lower.", "r²SCAN+rVV10": 3.35, "HSE06-D3(BJ)": 3.19, "rev-vdW-DF2": 3.3, "RPBE": 3.62, "ωB97M-V": 3.29}, {"member": "CdF₂(111)", "note": "One of its states wasn't found as a sound minimum, though it may have one."}, {"member": "GaF₃(01-12) at its fivefold site", "note": "No reliable value was found."}, {"member": "GaF₃(01-12) at its sixfold site", "note": "No reliable value was found."}, {"member": "GaF₃(01-12) with one added GaF₃ unit", "note": "[Ga with 2 C₂H₅] + C₂H₆ → [Ga with 3 C₂H₅] + HF. With 2 C₂H₅, the Ga atom has moved 2.1 Å from its site. With 3 C₂H₅, the Ga atom has moved 2.2 Å from its site, and is already partly removed. With 3 C₂H₅, a ligand is mainly bonded to a neighbouring Ga atom. By a learned potential, the surface with 3 C₂H₅ on its Ga atom and 3 F fewer is metastable by about 1.4 eV.", "r²SCAN+rVV10": 1.88, "HSE06-D3(BJ)": 1.75, "rev-vdW-DF2": 1.65, "RPBE": 2.12, "ωB97M-V": 1.8}, {"member": "HfF₄(-111)", "note": "[Hf with 3 C₂H₅] + C₂H₆ → [Hf with 4 C₂H₅] + HF. With 3 C₂H₅, a form with a ligand on a neighbouring atom may lie lower. With 4 C₂H₅, a form with a ligand on a neighbouring atom may lie lower. With 4 C₂H₅, a ligand is mainly bonded to a neighbouring Hf atom. This slab ends otherwise than ZrF₄'s of the same face, with two terminal F on the site for one, so their difference isn't the element's.", "r²SCAN+rVV10": 3.22, "HSE06-D3(BJ)": 3.12, "rev-vdW-DF2": 3.1, "RPBE": 3.51, "ωB97M-V": 3.16}, {"member": "HfF₄(100)", "note": "[Hf with 3 C₂H₅] + C₂H₆ → [Hf with 4 C₂H₅] + HF. With 3 C₂H₅, a form with a ligand on a neighbouring atom may lie lower. With 4 C₂H₅, a form with a ligand on a neighbouring atom may lie lower. With 4 C₂H₅, the bonding C of one lies under the surface, and no way there was calculated. So that state's energy isn't that of binding on top.", "r²SCAN+rVV10": 3.28, "HSE06-D3(BJ)": 3.14, "rev-vdW-DF2": 3.17, "ωB97M-V": 3.26}, {"member": "HfF₄(100) with one added HfF₄ unit", "note": "[Hf with 3 C₂H₅] + C₂H₆ → [Hf with 4 C₂H₅] + HF. It starts from a rebuilt surface, 0.09 eV below the prepared one in r²SCAN+rVV10, in which the Hf atom has 6 F as neighbours. HSE06-D3(BJ), rev-vdW-DF2 and above all RPBE put the prepared surface below the rebuilt one, which shifts their values wherever only one side is rebuilt. With 3 C₂H₅, a form with a ligand on a neighbouring atom may lie lower. With 3 C₂H₅, a ligand is mainly bonded to a neighbouring Hf atom. With 4 C₂H₅, a form with a ligand on a neighbouring atom may lie lower. With 4 C₂H₅, the Hf atom has moved 2.1 Å from its place in the rebuilt surface. With 4 C₂H₅, a ligand is mainly bonded to a neighbouring Hf atom.", "r²SCAN+rVV10": 3.15, "HSE06-D3(BJ)": 2.98, "rev-vdW-DF2": 3.02, "RPBE": 3.21, "ωB97M-V": 3.11}, {"member": "InF₃(01-12)", "note": "[In with 2 C₂H₅] + C₂H₆ → [In with 3 C₂H₅] + HF. With 2 C₂H₅, 1 of the surface's own F has gone to a new site, and that state's energy includes this, on which the methods can differ much. With 2 C₂H₅, a ligand is mainly bonded to a neighbouring In atom. With 3 C₂H₅, the In atom has moved 3.3 Å from its site, and is already partly removed. With 3 C₂H₅, a ligand is mainly bonded to a neighbouring In atom. By a learned potential, the surface with 2 C₂H₅ on its In atom and 2 F fewer is metastable by about 1.5 eV.", "r²SCAN+rVV10": 2.23, "HSE06-D3(BJ)": 2.11, "rev-vdW-DF2": 2.08, "RPBE": 2.67, "ωB97M-V": 2.06}, {"member": "LaF₃(0001)", "note": "[La with 2 C₂H₅] + C₂H₆ → [La with 3 C₂H₅] + HF. With 3 C₂H₅, a ligand is mainly bonded to a neighbouring La atom. By a learned potential, the surface with 3 C₂H₅ on its La atom and 3 F fewer is metastable by about 0.4 eV.", "r²SCAN+rVV10": 3.65, "rev-vdW-DF2": 3.55, "RPBE": 3.94, "ωB97M-V": 3.62}, {"member": "LiF(100)", "note": "[surface] + C₂H₆ → [Li with 1 C₂H₅] + HF.", "r²SCAN+rVV10": 3.85, "HSE06-D3(BJ)": 3.63, "rev-vdW-DF2": 3.79, "RPBE": 3.96, "ωB97M-V": 3.78}, {"member": "MgF₂(110)", "note": "[Mg with 1 C₂H₅] + C₂H₆ → [Mg with 2 C₂H₅] + HF. With 2 C₂H₅, a form with a ligand on a neighbouring atom may lie lower.", "r²SCAN+rVV10": 3.85, "HSE06-D3(BJ)": 3.69, "rev-vdW-DF2": 3.8, "RPBE": 4.19, "ωB97M-V": 3.78}, {"member": "NiF₂(110)", "note": "[Ni with 1 C₂H₅] + C₂H₆ → [Ni with 2 C₂H₅] + HF. rev-vdW-DF2 is less sure here. Its own record lists a doubt.", "r²SCAN+rVV10": 2.47, "HSE06-D3(BJ)": 2.84, "rev-vdW-DF2": 1.66, "RPBE": 2.37}, {"member": "ScF₃(100) at its fivefold site", "note": "[Sc with 2 C₂H₅] + C₂H₆ → [Sc with 3 C₂H₅] + HF. With 2 C₂H₅, a form with a ligand on a neighbouring atom may lie lower. With 3 C₂H₅, a form with a ligand on a neighbouring atom may lie lower. Its own record lists a doubt.", "r²SCAN+rVV10": 3.17, "HSE06-D3(BJ)": 3.18, "rev-vdW-DF2": 3.18, "RPBE": 3.77, "ωB97M-V": 3.2}, {"member": "SnF₄(001)", "note": "No reliable value was found."}, {"member": "SrF₂(111)", "note": "[Sr with 1 C₂H₅] + C₂H₆ → [Sr with 2 C₂H₅] + HF. With 2 C₂H₅, a form with a ligand on a neighbouring atom may lie lower.", "r²SCAN+rVV10": 3.31, "HSE06-D3(BJ)": 3.15, "rev-vdW-DF2": 3.27, "RPBE": 3.59, "ωB97M-V": 3.24}, {"member": "YF₃(010)", "note": "One of its states wasn't found as a sound minimum, though it may have one."}, {"member": "ZnF₂(110)", "note": "[Zn with 1 C₂H₅] + C₂H₆ → [Zn with 2 C₂H₅] + HF. With 2 C₂H₅, the Zn atom has moved 2.2 Å from its site, and is already partly removed. With 2 C₂H₅, a ligand is mainly bonded to a neighbouring Zn atom. By a learned potential, the surface with 2 C₂H₅ on its Zn atom and 2 F fewer is metastable by about 1.2 eV.", "r²SCAN+rVV10": 1.92, "HSE06-D3(BJ)": 1.63, "rev-vdW-DF2": 1.44, "RPBE": 1.21, "ωB97M-V": 1.86}, {"member": "amorphous AlF₃", "note": "No reliable value was found."}, {"member": "amorphous AlOF", "note": "[Al with 2 C₂H₅] + C₂H₆ → [Al with 3 C₂H₅] + HF. It starts from a rebuilt surface, 0.21 eV below the prepared one in r²SCAN+rVV10, in which the Al atom has 4 F and 2 O as neighbours. An O and an F have also traded sites about 5 Å from that atom, which gives 0.05 eV of that gain. With 2 C₂H₅, 1 of the surface's own O has changed site. That state's energy includes this, on which the methods can differ much. With 3 C₂H₅, 1 of the surface's own O has changed site. That state's energy includes this, on which the methods can differ much. With 3 C₂H₅, the Al atom has moved 3.2 Å from its place in the rebuilt surface, and is already partly removed. By a learned potential, the surface with 3 C₂H₅ on its Al atom and 3 F fewer is metastable by about 1.7 eV. Its own record lists a doubt.", "r²SCAN+rVV10": 3.9, "HSE06-D3(BJ)": 3.52, "rev-vdW-DF2": 3.31, "RPBE": 2.56, "ωB97M-V": 3.77}, {"member": "amorphous Al₂O₃ with 7.2 F per nm²", "note": "[Al with 2 C₂H₅] + C₂H₆ → [Al with 3 C₂H₅] + HF. With 2 C₂H₅, the Al atom has moved 2.7 Å from its site. With 3 C₂H₅, the Al atom has moved 2.3 Å from its site. With 3 C₂H₅, a ligand is mainly bonded to a neighbouring Al atom. By a learned potential, the surface with 3 C₂H₅ on its Al atom and 3 F fewer is metastable by about 1.0 eV. The whole face can rebuild to a lower form. Its own record lists a doubt.", "r²SCAN+rVV10": 2.97, "HSE06-D3(BJ)": 2.73, "rev-vdW-DF2": 2.77, "RPBE": 3.07, "ωB97M-V": 2.85}, {"member": "amorphous GaF₃", "note": "[Ga with 2 C₂H₅] + C₂H₆ → [Ga with 3 C₂H₅] + HF. With 2 C₂H₅, the Ga atom has moved 3.4 Å from its site, and is already partly removed. With 3 C₂H₅, the Ga atom has moved 2.3 Å from its site, and is already partly removed. With 3 C₂H₅, a ligand is mainly bonded to a neighbouring Ga atom. By a learned potential, the surface with 3 C₂H₅ on its Ga atom and 3 F fewer is metastable by about 0.6 eV. Its own record lists a doubt.", "r²SCAN+rVV10": 1.85, "rev-vdW-DF2": 1.46, "RPBE": 1.39, "ωB97M-V": 1.73}, {"member": "amorphous HfF₄", "note": "[Hf with 3 C₂H₅] + C₂H₆ → [Hf with 4 C₂H₅] + HF. With 3 C₂H₅, a form with a ligand on a neighbouring atom may lie lower. With 4 C₂H₅, a form with a ligand on a neighbouring atom may lie lower. Its own record lists a doubt.", "r²SCAN+rVV10": 3.1, "HSE06-D3(BJ)": 2.9, "rev-vdW-DF2": 2.98, "ωB97M-V": 3.08}, {"member": "amorphous HfOF₂", "note": "[Hf with 3 C₂H₅] + C₂H₆ → [Hf with 4 C₂H₅] + HF. It starts from a rebuilt surface, 0.24 eV below the prepared one in r²SCAN+rVV10, in which the Hf atom has moved 2.1 Å and has 6 F and 1 O as neighbours. With 3 C₂H₅, a form with a ligand on a neighbouring atom may lie lower. With 3 C₂H₅, 1 of the surface's own F has gone to a new site, and that state's energy includes this, on which the methods can differ much. With 4 C₂H₅, 1 of the surface's own F has gone to a new site, and that state's energy includes this, on which the methods can differ much. By a learned potential, the surface with 4 C₂H₅ on its Hf atom and 4 F fewer is metastable by about 0.4 eV. Its own record lists a doubt.", "r²SCAN+rVV10": 3.2, "HSE06-D3(BJ)": 2.96, "rev-vdW-DF2": 3.07, "RPBE": 3.56, "ωB97M-V": 3.12}, {"member": "amorphous HfO₂ with 6.7 F per nm²", "note": "[Hf with 3 C₂H₅] + C₂H₆ → [Hf with 4 C₂H₅] + HF. It starts from a rebuilt surface, 0.21 eV below the prepared one in r²SCAN+rVV10, in which the Hf atom has 5 F and 1 O as neighbours. An O and an F beside that atom have traded sites. With 3 C₂H₅, a ligand is mainly bonded to a neighbouring Hf atom. With 4 C₂H₅, a ligand is mainly bonded to a neighbouring Hf atom. By a learned potential, the surface with 3 C₂H₅ on its Hf atom and 3 F fewer is metastable by about 0.5 eV. The whole face can rebuild to a lower form. Its own record lists a doubt.", "r²SCAN+rVV10": 3.06, "HSE06-D3(BJ)": 2.84, "rev-vdW-DF2": 2.94, "RPBE": 3.36, "ωB97M-V": 2.96}, {"member": "amorphous ZrF₄", "note": "[Zr with 3 C₂H₅] + C₂H₆ → [Zr with 4 C₂H₅] + HF. With 3 C₂H₅, a form with a ligand on a neighbouring atom may lie lower. With 4 C₂H₅, a form with a ligand on a neighbouring atom may lie lower. With 4 C₂H₅, a ligand is mainly bonded to a neighbouring Zr atom. Its own record lists a doubt.", "r²SCAN+rVV10": 3.08, "HSE06-D3(BJ)": 2.92, "rev-vdW-DF2": 2.96, "RPBE": 3.34, "ωB97M-V": 3.08}, {"member": "fluorinated bixbyite In₂O₃(111), with 3.4 F per nm²", "note": "No reliable value was found."}, {"member": "fluorinated monoclinic HfO₂(-111), with 18.3 F per nm²", "note": "[Hf with 3 C₂H₅] + C₂H₆ → [Hf with 4 C₂H₅] + HF. It starts from a rebuilt surface, 1.19 eV below the prepared one in r²SCAN+rVV10, in which the Hf atom has already come out onto the surface, 6.3 Å from its site, and has 6 F as neighbours. An O and an F have also traded sites 8 Å from that atom, which gives 0.2 eV of that gain. With 3 C₂H₅, a form with a ligand on a neighbouring atom may lie lower. With 3 C₂H₅, 1 of the surface's own O has changed site. That state's energy includes this, on which the methods can differ much. With 3 C₂H₅, the Hf atom has moved 6.4 Å from its place in the rebuilt surface. With 4 C₂H₅, a form with a ligand on a neighbouring atom may lie lower. With 4 C₂H₅, 1 of the surface's own O has changed site. That state's energy includes this, on which the methods can differ much. With 4 C₂H₅, the Hf atom has moved 6.2 Å from its place in the rebuilt surface. The whole face can rebuild to a lower form. Its own record lists a doubt.", "r²SCAN+rVV10": 3.15, "HSE06-D3(BJ)": 2.98, "rev-vdW-DF2": 3.05, "RPBE": 3.57, "ωB97M-V": 3.04}, {"member": "fluorinated monoclinic ZrO₂(-111), with 18.0 F per nm²", "note": "[Zr with 3 C₂H₅] + C₂H₆ → [Zr with 4 C₂H₅] + HF. It starts from a rebuilt surface, 0.85 eV below the prepared one in r²SCAN+rVV10, in which the Zr atom has already come out onto the surface, 6.4 Å from its site, and has 6 F as neighbours. An O and an F have also traded sites 8 Å from that atom, which gives 0.2 eV of that gain. With 3 C₂H₅, a form with a ligand on a neighbouring atom may lie lower. With 3 C₂H₅, 1 of the surface's own O has changed site. That state's energy includes this, on which the methods can differ much. With 3 C₂H₅, the Zr atom has moved 6.4 Å from its place in the rebuilt surface. With 4 C₂H₅, a form with a ligand on a neighbouring atom may lie lower. With 4 C₂H₅, 1 of the surface's own O has changed site. That state's energy includes this, on which the methods can differ much. With 4 C₂H₅, the Zr atom has moved 6.5 Å from its place in the rebuilt surface. With 4 C₂H₅, a ligand is mainly bonded to a neighbouring Zr atom. The whole face can rebuild to a lower form. Its own record lists a doubt.", "r²SCAN+rVV10": 3.02, "HSE06-D3(BJ)": 2.81, "rev-vdW-DF2": 2.9, "RPBE": 3.29, "ωB97M-V": 2.98}, {"member": "fluorinated rutile SnO₂(110), with 9.3 F per nm²", "note": "[Sn with 3 C₂H₅] + C₂H₆ → [Sn with 4 C₂H₅] + HF. With 3 C₂H₅, 2 of the surface's own O have changed site. That state's energy includes this, on which the methods can differ much. With 3 C₂H₅, the Sn atom has moved 5.2 Å from its site, and is already partly removed. On the surface SnC₈H₂₀ is held as a cation, with a Bader charge of +0.5. With 4 C₂H₅, the Sn atom has moved 6.8 Å from its site, and is already partly removed. By a learned potential, the surface with 3 C₂H₅ on its Sn atom and 3 F fewer is metastable by about 2.2 eV. Its own record lists a doubt.", "r²SCAN+rVV10": 2.35, "rev-vdW-DF2": 2.0, "RPBE": 2.05, "ωB97M-V": 2.32}, {"member": "fluorinated wurtzite ZnO(10-10), with 11.9 F per nm²", "note": "[Zn with 1 C₂H₅] + C₂H₆ → [Zn with 2 C₂H₅] + HF. With 1 C₂H₅, 1 of the surface's own O has changed site. That state's energy includes this, on which the methods can differ much. With 1 C₂H₅, the Zn atom has moved 4.5 Å from its site, and is already partly removed. With 2 C₂H₅, 1 of the surface's own O has changed site. That state's energy includes this, on which the methods can differ much. With 2 C₂H₅, the Zn atom has moved 4.3 Å from its site, and is already partly removed. By a learned potential, the surface with 2 C₂H₅ on its Zn atom and 2 F fewer is metastable by about 0.5 eV. The whole face can rebuild to a lower form.", "r²SCAN+rVV10": 1.73, "HSE06-D3(BJ)": 1.52, "rev-vdW-DF2": 1.66, "RPBE": 1.9}, {"member": "fluorinated α-Al₂O₃(0001), with 10.2 F per nm²", "note": "[Al with 2 C₂H₅] + C₂H₆ → [Al with 3 C₂H₅] + HF. It starts from a rebuilt surface, 0.97 eV below the prepared one in r²SCAN+rVV10, in which the Al atom has moved 5.5 Å and has 3 F and 3 O as neighbours. With 2 C₂H₅, the Al atom has moved 2.1 Å from its place in the rebuilt surface. With 3 C₂H₅, the Al atom has moved 2.2 Å from its place in the rebuilt surface. By a learned potential, the surface with 3 C₂H₅ on its Al atom and 3 F fewer is metastable by about 1.8 eV. Its own record lists a doubt.", "r²SCAN+rVV10": 2.5, "HSE06-D3(BJ)": 2.29, "RPBE": 2.74, "ωB97M-V": 2.4}, {"member": "fluorinated α-Al₂O₃(0001), with 15.3 F per nm²", "note": "[Al with 2 C₂H₅] + C₂H₆ → [Al with 3 C₂H₅] + HF. With 3 C₂H₅, the Al atom has moved 3.6 Å from its site, and is already partly removed. Its own record lists a doubt.", "r²SCAN+rVV10": 3.32, "HSE06-D3(BJ)": 3.11, "rev-vdW-DF2": 2.75, "RPBE": 1.83, "ωB97M-V": 3.14}, {"member": "fluorinated β-Ga₂O₃(010), with 11.6 F per nm²", "note": "One of its states wasn't found as a sound minimum, though it may have one."}, {"member": "α-AlF₃(01-12) at its fivefold site", "note": "No reliable value was found."}, {"member": "α-AlF₃(01-12) at its sixfold site", "note": "No reliable value was found."}, {"member": "α-AlF₃(01-12) with one added AlF₃ unit", "note": "[Al with 2 C₂H₅] + C₂H₆ → [Al with 3 C₂H₅] + HF. With 2 C₂H₅, the Al atom has moved 2.3 Å from its site. With 3 C₂H₅, the Al atom has moved 2.3 Å from its site, and is already partly removed. By DFT, the surface with 3 C₂H₅ on its Al atom and 3 F fewer is metastable by about 0.8 eV.", "r²SCAN+rVV10": 3.04, "HSE06-D3(BJ)": 2.83, "rev-vdW-DF2": 2.85, "RPBE": 3.06, "ωB97M-V": 2.95}, {"member": "α-AlF₃(11-20)", "note": "[Al with 2 C₂H₅] + C₂H₆ → [Al with 3 C₂H₅] + HF. By a learned potential, the surface with 3 C₂H₅ on its Al atom and 3 F fewer is metastable by about 1.8 eV.", "r²SCAN+rVV10": 2.71, "HSE06-D3(BJ)": 2.56, "rev-vdW-DF2": 2.58, "RPBE": 2.84, "ωB97M-V": 2.62}, {"member": "β-PbF₂(111)", "note": "[Pb with 1 C₂H₅] + C₂H₆ → [Pb with 2 C₂H₅] + HF. With 1 C₂H₅, 4 of the surface's own F have gone to new sites, and that state's energy includes this, on which the methods can differ much. With 2 C₂H₅, 1 of the surface's own F has gone to a new site, and that state's energy includes this, on which the methods can differ much. By a learned potential, the surface with 2 C₂H₅ on its Pb atom and 2 F fewer is metastable by about 1.8 eV. With a first anionic ligand this site rebuilds locally, which in three cases gained only 0.1 to 0.2 eV in r²SCAN+rVV10. The other methods probably differ mostly over that, and not over the exchange. The vacancy rebuilds likewise. The whole face can rebuild to a lower form. Its own record lists a doubt.", "r²SCAN+rVV10": 2.51, "HSE06-D3(BJ)": 1.96, "rev-vdW-DF2": 2.04, "RPBE": 1.8, "ωB97M-V": 2.43}, {"member": "β-ZrF₄(-111)", "note": "[Zr with 3 C₂H₅] + C₂H₆ → [Zr with 4 C₂H₅] + HF. With 3 C₂H₅, a form with a ligand on a neighbouring atom may lie lower. With 4 C₂H₅, a ligand is mainly bonded to a neighbouring Zr atom. By DFT, the surface with 4 C₂H₅ on its Zr atom and 4 F fewer is metastable by about 0.3 eV.", "r²SCAN+rVV10": 3.15, "HSE06-D3(BJ)": 2.87, "rev-vdW-DF2": 2.99, "ωB97M-V": 3.2}, {"member": "β-ZrF₄(100)", "note": "[Zr with 3 C₂H₅] + C₂H₆ → [Zr with 4 C₂H₅] + HF. With 3 C₂H₅, a form with a ligand on a neighbouring atom may lie lower. With 4 C₂H₅, a form with a ligand on a neighbouring atom may lie lower. With 4 C₂H₅, a ligand is mainly bonded to a neighbouring Zr atom. With 4 C₂H₅, the bonding C of one lies under the surface, and no way there was calculated. So that state's energy isn't that of binding on top.", "r²SCAN+rVV10": 3.12, "HSE06-D3(BJ)": 3.1, "rev-vdW-DF2": 3.08, "RPBE": 3.85, "ωB97M-V": 3.17}, {"member": "β-ZrF₄(100) with one added ZrF₄ unit", "note": "[Zr with 3 C₂H₅] + C₂H₆ → [Zr with 4 C₂H₅] + HF. It starts from a rebuilt surface, 0.06 eV below the prepared one in r²SCAN+rVV10, in which the Zr atom has 6 F as neighbours. HSE06-D3(BJ), rev-vdW-DF2 and above all RPBE put the prepared surface below the rebuilt one, which shifts their values wherever only one side is rebuilt. With 3 C₂H₅, a form with a ligand on a neighbouring atom may lie lower. With 3 C₂H₅, a ligand is mainly bonded to a neighbouring Zr atom. With 4 C₂H₅, a form with a ligand on a neighbouring atom may lie lower. With 4 C₂H₅, the Zr atom has moved 2.1 Å from its place in the rebuilt surface.", "r²SCAN+rVV10": 3.2, "HSE06-D3(BJ)": 3.06, "rev-vdW-DF2": 3.07, "RPBE": 3.28, "ωB97M-V": 3.2}]}, {"quantity": "the energy for the atom to leave with its ligands, in eV", "methods_and_checks": ["A model of a step in thermal atomic layer etching. Materials and reagents are varied systematically, so this pair needn't be a known or workable etch. Each value is the energy of its equation's right side less the left, so a large positive one is a very unfavourable step. What isn't in square brackets is a gas. Each gas is the one written molecule, though some would condense or form dimers, as those of Al and Ga do strongly. Plane-wave PAW DFT, with no zero-point terms. Learned potentials proposed the structures, r²SCAN+rVV10 converged them, and any other method is a single point on those. RPBE has no dispersion term, so can put a state that dispersion binds, as it does a large adsorbed molecule, far too high. This sort missed our check against the temperatures at which chlorosilanes and TiCl₄ begin to etch fluoride powders, which tests only an order. Over 17 cases, the energy of an atom's whole removal from one flat face in r²SCAN+rVV10 put 28 of 38 like pairs (74%) in the measured order, where the mark was 75% and chance gives 50%. Those cases rest on seven slabs, and no other ligand or sort of surface was tested. With two or more ligands on the atom, one search alone can miss a far lower form. "], "members": [{"member": "BaF₂(111)", "note": "[Ba with 2 C₂H₅] → [vacancy] + Ba(C₂H₅)₂. With 2 C₂H₅, a form with a ligand on a neighbouring atom may lie lower.", "r²SCAN+rVV10": 5.32, "HSE06-D3(BJ)": 5.34, "rev-vdW-DF2": 4.8, "RPBE": 3.14, "ωB97M-V": 5.67}, {"member": "CaF₂(111)", "note": "[Ca with 2 C₂H₅] → [vacancy] + Ca(C₂H₅)₂. With 2 C₂H₅, a form with a ligand on a neighbouring atom may lie lower.", "r²SCAN+rVV10": 5.66, "HSE06-D3(BJ)": 5.71, "rev-vdW-DF2": 5.03, "RPBE": 3.34, "ωB97M-V": 5.81}, {"member": "CdF₂(111)", "note": "One of its states wasn't found as a sound minimum, though it may have one."}, {"member": "GaF₃(01-12) at its fivefold site", "note": "No reliable value was found."}, {"member": "GaF₃(01-12) at its sixfold site", "note": "No reliable value was found."}, {"member": "GaF₃(01-12) with one added GaF₃ unit", "note": "[Ga with 3 C₂H₅] → [vacancy] + Ga(C₂H₅)₃. With 3 C₂H₅, the Ga atom has moved 2.2 Å from its site, and is already partly removed. With 3 C₂H₅, a ligand is mainly bonded to a neighbouring Ga atom. By a learned potential, the surface with 3 C₂H₅ on its Ga atom and 3 F fewer is metastable by about 1.4 eV.", "r²SCAN+rVV10": 2.41, "HSE06-D3(BJ)": 2.2, "rev-vdW-DF2": 2.15, "RPBE": 0.67, "ωB97M-V": 2.34}, {"member": "HfF₄(-111)", "note": "[Hf with 4 C₂H₅] → [vacancy] + Hf(C₂H₅)₄. With 4 C₂H₅, a form with a ligand on a neighbouring atom may lie lower. With 4 C₂H₅, a ligand is mainly bonded to a neighbouring Hf atom. This slab ends otherwise than ZrF₄'s of the same face, with two terminal F on the site for one, so their difference isn't the element's.", "r²SCAN+rVV10": 2.07, "HSE06-D3(BJ)": 1.99, "rev-vdW-DF2": 1.51, "RPBE": -0.73, "ωB97M-V": 2.08}, {"member": "HfF₄(100)", "note": "[Hf with 4 C₂H₅] → [vacancy] + Hf(C₂H₅)₄. With 4 C₂H₅, a form with a ligand on a neighbouring atom may lie lower. With 4 C₂H₅, the bonding C of one lies under the surface, and no way there was calculated. So that state's energy isn't that of binding on top.", "r²SCAN+rVV10": 2.4, "HSE06-D3(BJ)": 2.01, "rev-vdW-DF2": 1.43, "ωB97M-V": 2.46}, {"member": "HfF₄(100) with one added HfF₄ unit", "note": "[Hf with 4 C₂H₅] → [vacancy] + Hf(C₂H₅)₄. It starts from a rebuilt surface, 0.09 eV below the prepared one in r²SCAN+rVV10, in which the Hf atom has 6 F as neighbours. HSE06-D3(BJ), rev-vdW-DF2 and above all RPBE put the prepared surface below the rebuilt one, which shifts their values wherever only one side is rebuilt. With 4 C₂H₅, a form with a ligand on a neighbouring atom may lie lower. With 4 C₂H₅, the Hf atom has moved 2.1 Å from its place in the rebuilt surface. With 4 C₂H₅, a ligand is mainly bonded to a neighbouring Hf atom.", "r²SCAN+rVV10": 1.88, "HSE06-D3(BJ)": 1.59, "rev-vdW-DF2": 1.18, "ωB97M-V": 1.9}, {"member": "InF₃(01-12)", "note": "[In with 3 C₂H₅] → [vacancy] + In(C₂H₅)₃. With 3 C₂H₅, the In atom has moved 3.3 Å from its site, and is already partly removed. With 3 C₂H₅, a ligand is mainly bonded to a neighbouring In atom. By a learned potential, the surface with 3 C₂H₅ on its In atom and 3 F fewer is metastable by about 1.1 eV.", "r²SCAN+rVV10": 1.99, "HSE06-D3(BJ)": 1.75, "rev-vdW-DF2": 1.68, "RPBE": -0.16, "ωB97M-V": 1.86}, {"member": "LaF₃(0001)", "note": "[La with 3 C₂H₅] → [vacancy] + La(C₂H₅)₃. With 3 C₂H₅, a ligand is mainly bonded to a neighbouring La atom. By a learned potential, the surface with 3 C₂H₅ on its La atom and 3 F fewer is metastable by about 0.4 eV.", "r²SCAN+rVV10": 4.89, "HSE06-D3(BJ)": 4.68, "rev-vdW-DF2": 4.07, "RPBE": 0.86}, {"member": "LiF(100)", "note": "[Li with 1 C₂H₅] → [vacancy] + Li(C₂H₅).", "r²SCAN+rVV10": 3.17, "HSE06-D3(BJ)": 3.35, "rev-vdW-DF2": 2.8, "RPBE": 2.04, "ωB97M-V": 3.06}, {"member": "MgF₂(110)", "note": "[Mg with 2 C₂H₅] → [vacancy] + Mg(C₂H₅)₂. With 2 C₂H₅, a form with a ligand on a neighbouring atom may lie lower. In r²SCAN+rVV10 the vacancy can heal by 1.0 eV.", "r²SCAN+rVV10": 3.35, "HSE06-D3(BJ)": 3.13, "rev-vdW-DF2": 2.49, "RPBE": 0.69, "ωB97M-V": 3.08}, {"member": "NiF₂(110)", "note": "[Ni with 2 C₂H₅] → [vacancy] + Ni(C₂H₅)₂. In r²SCAN+rVV10 the vacancy can heal by 0.9 eV. HSE06-D3(BJ) and rev-vdW-DF2 are less sure here. Its own record lists a doubt.", "r²SCAN+rVV10": 2.6, "HSE06-D3(BJ)": 1.9, "rev-vdW-DF2": 2.18, "RPBE": 0.01}, {"member": "ScF₃(100) at its fivefold site", "note": "[Sc with 3 C₂H₅] → [vacancy] + Sc(C₂H₅)₃. With 3 C₂H₅, a form with a ligand on a neighbouring atom may lie lower. In r²SCAN+rVV10 the vacancy can heal by 0.5 eV. Its own record lists a doubt.", "r²SCAN+rVV10": 4.49, "HSE06-D3(BJ)": 4.63, "rev-vdW-DF2": 4.03, "RPBE": 2.35, "ωB97M-V": 4.44}, {"member": "SnF₄(001)", "note": "No reliable value was found."}, {"member": "SrF₂(111)", "note": "[Sr with 2 C₂H₅] → [vacancy] + Sr(C₂H₅)₂. With 2 C₂H₅, a form with a ligand on a neighbouring atom may lie lower.", "r²SCAN+rVV10": 5.97, "HSE06-D3(BJ)": 5.97, "rev-vdW-DF2": 5.35, "RPBE": 3.68, "ωB97M-V": 6.15}, {"member": "YF₃(010)", "note": "One of its states wasn't found as a sound minimum, though it may have one."}, {"member": "ZnF₂(110)", "note": "[Zn with 2 C₂H₅] → [vacancy] + Zn(C₂H₅)₂. With 2 C₂H₅, the Zn atom has moved 2.2 Å from its site, and is already partly removed. With 2 C₂H₅, a ligand is mainly bonded to a neighbouring Zn atom. By a learned potential, the surface with 2 C₂H₅ on its Zn atom and 2 F fewer is metastable by about 1.2 eV. In r²SCAN+rVV10 the vacancy can heal by 0.7 eV.", "r²SCAN+rVV10": 2.01, "HSE06-D3(BJ)": 1.74, "rev-vdW-DF2": 1.56, "RPBE": 0.15, "ωB97M-V": 1.81}, {"member": "amorphous AlF₃", "note": "[Al with 3 C₂H₅] → [vacancy] + Al(C₂H₅)₃. With 3 C₂H₅, a ligand is mainly bonded to a neighbouring Al atom. By a learned potential, the surface with 3 C₂H₅ on its Al atom and 3 F fewer is metastable by about 0.8 eV. Its own record lists a doubt.", "r²SCAN+rVV10": 2.49, "HSE06-D3(BJ)": 2.12, "rev-vdW-DF2": 1.85, "ωB97M-V": 2.39}, {"member": "amorphous AlOF", "note": "[Al with 3 C₂H₅] → [vacancy] + Al(C₂H₅)₃. It starts from a rebuilt surface, 0.21 eV below the prepared one in r²SCAN+rVV10, in which the Al atom has 4 F and 2 O as neighbours. An O and an F have also traded sites about 5 Å from that atom, which gives 0.05 eV of that gain. With 3 C₂H₅, 1 of the surface's own O has changed site. That state's energy includes this, on which the methods can differ much. With 3 C₂H₅, the Al atom has moved 3.2 Å from its place in the rebuilt surface, and is already partly removed. Around the vacancy, 1 of the surface's own O has changed site. That state's energy includes this, on which the methods can differ much. By a learned potential, the surface with 3 C₂H₅ on its Al atom and 3 F fewer is metastable by about 1.7 eV. In r²SCAN+rVV10 the vacancy can heal by 0.8 eV. Its own record lists a doubt.", "r²SCAN+rVV10": 2.63, "HSE06-D3(BJ)": 2.71, "RPBE": 0.48, "ωB97M-V": 2.57}, {"member": "amorphous Al₂O₃ with 7.2 F per nm²", "note": "[Al with 3 C₂H₅] → [vacancy] + Al(C₂H₅)₃. With 3 C₂H₅, the Al atom has moved 2.3 Å from its site. With 3 C₂H₅, a ligand is mainly bonded to a neighbouring Al atom. By a learned potential, the surface with 3 C₂H₅ on its Al atom and 3 F fewer is metastable by about 1.0 eV. The whole face can rebuild to a lower form. Its own record lists a doubt.", "r²SCAN+rVV10": 2.19, "rev-vdW-DF2": 1.88, "RPBE": 0.37, "ωB97M-V": 2.23}, {"member": "amorphous GaF₃", "note": "[Ga with 3 C₂H₅] → [vacancy] + Ga(C₂H₅)₃. With 3 C₂H₅, the Ga atom has moved 2.3 Å from its site, and is already partly removed. With 3 C₂H₅, a ligand is mainly bonded to a neighbouring Ga atom. By a learned potential, the surface with 3 C₂H₅ on its Ga atom and 3 F fewer is metastable by about 0.6 eV. In r²SCAN+rVV10 the vacancy can heal by 0.1 eV. Its own record lists a doubt.", "r²SCAN+rVV10": 2.19, "HSE06-D3(BJ)": 2.15, "rev-vdW-DF2": 2.13, "ωB97M-V": 2.18}, {"member": "amorphous HfF₄", "note": "[Hf with 4 C₂H₅] → [vacancy] + Hf(C₂H₅)₄. With 4 C₂H₅, a form with a ligand on a neighbouring atom may lie lower. Its own record lists a doubt.", "r²SCAN+rVV10": 2.37, "rev-vdW-DF2": 1.61, "ωB97M-V": 2.46}, {"member": "amorphous HfOF₂", "note": "[Hf with 4 C₂H₅] → [vacancy] + Hf(C₂H₅)₄. It starts from a rebuilt surface, 0.24 eV below the prepared one in r²SCAN+rVV10, in which the Hf atom has moved 2.1 Å and has 6 F and 1 O as neighbours. With 4 C₂H₅, 1 of the surface's own F has gone to a new site, and that state's energy includes this, on which the methods can differ much. By a learned potential, the surface with 4 C₂H₅ on its Hf atom and 4 F fewer is metastable by about 0.4 eV. Its own record lists a doubt.", "r²SCAN+rVV10": 2.63, "rev-vdW-DF2": 1.81, "RPBE": -1.61, "ωB97M-V": 2.74}, {"member": "amorphous HfO₂ with 6.7 F per nm²", "note": "[Hf with 4 C₂H₅] → [vacancy] + Hf(C₂H₅)₄. It starts from a rebuilt surface, 0.21 eV below the prepared one in r²SCAN+rVV10, in which the Hf atom has 5 F and 1 O as neighbours. An O and an F beside that atom have traded sites. With 4 C₂H₅, a ligand is mainly bonded to a neighbouring Hf atom. Around the vacancy, 1 of the surface's own O has changed site. That state's energy includes this, on which the methods can differ much. By a learned potential, the surface with 4 C₂H₅ on its Hf atom and 4 F fewer is metastable by about 0.3 eV. The whole face can rebuild to a lower form. Its own record lists a doubt.", "r²SCAN+rVV10": 3.6, "HSE06-D3(BJ)": 3.61, "rev-vdW-DF2": 2.77, "RPBE": -0.16, "ωB97M-V": 3.9}, {"member": "amorphous ZrF₄", "note": "[Zr with 4 C₂H₅] → [vacancy] + Zr(C₂H₅)₄. With 4 C₂H₅, a form with a ligand on a neighbouring atom may lie lower. With 4 C₂H₅, a ligand is mainly bonded to a neighbouring Zr atom. Its own record lists a doubt.", "r²SCAN+rVV10": 2.4, "rev-vdW-DF2": 1.95, "ωB97M-V": 2.35}, {"member": "fluorinated bixbyite In₂O₃(111), with 3.4 F per nm²", "note": "[In with 3 C₂H₅] → [vacancy] + In(C₂H₅)₃. With 3 C₂H₅, the In atom has moved 6.5 Å from its site, and is already partly removed. By a learned potential, the surface with 3 C₂H₅ on its In atom and 3 F fewer is metastable by about 2.9 eV.", "r²SCAN+rVV10": 1.82, "HSE06-D3(BJ)": 1.86, "rev-vdW-DF2": 1.33, "RPBE": -0.17}, {"member": "fluorinated monoclinic HfO₂(-111), with 18.3 F per nm²", "note": "[Hf with 4 C₂H₅] → [vacancy] + Hf(C₂H₅)₄. It starts from a rebuilt surface, 1.19 eV below the prepared one in r²SCAN+rVV10, in which the Hf atom has already come out onto the surface, 6.3 Å from its site, and has 6 F as neighbours. An O and an F have also traded sites 8 Å from that atom, which gives 0.2 eV of that gain. With 4 C₂H₅, a form with a ligand on a neighbouring atom may lie lower. With 4 C₂H₅, 1 of the surface's own O has changed site. That state's energy includes this, on which the methods can differ much. With 4 C₂H₅, the Hf atom has moved 6.2 Å from its place in the rebuilt surface. The whole face can rebuild to a lower form. Its own record lists a doubt.", "r²SCAN+rVV10": 2.44, "rev-vdW-DF2": 1.62, "ωB97M-V": 2.64}, {"member": "fluorinated monoclinic ZrO₂(-111), with 18.0 F per nm²", "note": "[Zr with 4 C₂H₅] → [vacancy] + Zr(C₂H₅)₄. It starts from a rebuilt surface, 0.85 eV below the prepared one in r²SCAN+rVV10, in which the Zr atom has already come out onto the surface, 6.4 Å from its site, and has 6 F as neighbours. An O and an F have also traded sites 8 Å from that atom, which gives 0.2 eV of that gain. With 4 C₂H₅, a form with a ligand on a neighbouring atom may lie lower. With 4 C₂H₅, 1 of the surface's own O has changed site. That state's energy includes this, on which the methods can differ much. With 4 C₂H₅, the Zr atom has moved 6.5 Å from its place in the rebuilt surface. With 4 C₂H₅, a ligand is mainly bonded to a neighbouring Zr atom. The whole face can rebuild to a lower form. Its own record lists a doubt.", "r²SCAN+rVV10": 2.71, "HSE06-D3(BJ)": 2.71, "rev-vdW-DF2": 2.07, "ωB97M-V": 2.89}, {"member": "fluorinated rutile SnO₂(110), with 9.3 F per nm²", "note": "[Sn with 4 C₂H₅] → [vacancy] + Sn(C₂H₅)₄. On the surface SnC₈H₂₀ is held as a cation, with a Bader charge of +0.5. With 4 C₂H₅, the Sn atom has moved 6.8 Å from its site, and is already partly removed. By a learned potential, the surface with 4 C₂H₅ on its Sn atom and 4 F fewer is metastable by about 0.3 eV. Its own record lists a doubt.", "r²SCAN+rVV10": 1.65, "HSE06-D3(BJ)": 1.67, "rev-vdW-DF2": 1.44, "RPBE": -0.06, "ωB97M-V": 1.64}, {"member": "fluorinated wurtzite ZnO(10-10), with 11.9 F per nm²", "note": "[Zn with 2 C₂H₅] → [vacancy] + Zn(C₂H₅)₂. With 2 C₂H₅, 1 of the surface's own O has changed site. That state's energy includes this, on which the methods can differ much. With 2 C₂H₅, the Zn atom has moved 4.3 Å from its site, and is already partly removed. Around the vacancy, 1 of the surface's own O has changed site. That state's energy includes this, on which the methods can differ much. By a learned potential, the surface with 2 C₂H₅ on its Zn atom and 2 F fewer is metastable by about 0.5 eV. The whole face can rebuild to a lower form.", "r²SCAN+rVV10": 1.74, "HSE06-D3(BJ)": 1.64, "rev-vdW-DF2": 1.29, "RPBE": 0.25, "ωB97M-V": 1.6}, {"member": "fluorinated α-Al₂O₃(0001), with 10.2 F per nm²", "note": "[Al with 3 C₂H₅] → [vacancy] + Al(C₂H₅)₃. It starts from a rebuilt surface, 0.97 eV below the prepared one in r²SCAN+rVV10, in which the Al atom has moved 5.5 Å and has 3 F and 3 O as neighbours. With 3 C₂H₅, the Al atom has moved 2.2 Å from its place in the rebuilt surface. By a learned potential, the surface with 3 C₂H₅ on its Al atom and 3 F fewer is metastable by about 1.8 eV. Its own record lists a doubt.", "r²SCAN+rVV10": 2.95, "HSE06-D3(BJ)": 3.08, "rev-vdW-DF2": 2.61, "RPBE": 1.04, "ωB97M-V": 2.9}, {"member": "fluorinated α-Al₂O₃(0001), with 15.3 F per nm²", "note": "[Al with 3 C₂H₅] → [vacancy] + Al(C₂H₅)₃. With 3 C₂H₅, the Al atom has moved 3.6 Å from its site, and is already partly removed. Its own record lists a doubt.", "r²SCAN+rVV10": 0.96, "HSE06-D3(BJ)": 0.99, "rev-vdW-DF2": 0.71, "RPBE": -0.76, "ωB97M-V": 1.02}, {"member": "fluorinated β-Ga₂O₃(010), with 11.6 F per nm²", "note": "One of its states wasn't found as a sound minimum, though it may have one."}, {"member": "α-AlF₃(01-12) at its fivefold site", "note": "[Al with 3 C₂H₅] → [vacancy] + Al(C₂H₅)₃. With 3 C₂H₅, the Al atom has moved 5.0 Å from its site, and is already partly removed. With 3 C₂H₅, a ligand is mainly bonded to a neighbouring Al atom. By a learned potential, the surface with 3 C₂H₅ on its Al atom and 3 F fewer is metastable by about 0.3 eV. In r²SCAN+rVV10 the vacancy can heal by 0.7 eV.", "r²SCAN+rVV10": 2.57, "HSE06-D3(BJ)": 2.45, "rev-vdW-DF2": 2.22, "RPBE": 1.0, "ωB97M-V": 2.52}, {"member": "α-AlF₃(01-12) at its sixfold site", "note": "No reliable value was found."}, {"member": "α-AlF₃(01-12) with one added AlF₃ unit", "note": "[Al with 3 C₂H₅] → [vacancy] + Al(C₂H₅)₃. With 3 C₂H₅, the Al atom has moved 2.3 Å from its site, and is already partly removed. By DFT, the surface with 3 C₂H₅ on its Al atom and 3 F fewer is metastable by about 0.8 eV.", "r²SCAN+rVV10": 2.32, "HSE06-D3(BJ)": 2.15, "rev-vdW-DF2": 1.92, "RPBE": 0.38, "ωB97M-V": 2.23}, {"member": "α-AlF₃(11-20)", "note": "[Al with 3 C₂H₅] → [vacancy] + Al(C₂H₅)₃. By a learned potential, the surface with 3 C₂H₅ on its Al atom and 3 F fewer is metastable by about 1.8 eV. In r²SCAN+rVV10 the vacancy can heal by 0.9 eV.", "r²SCAN+rVV10": 2.48, "HSE06-D3(BJ)": 2.18, "rev-vdW-DF2": 1.89, "RPBE": -0.15, "ωB97M-V": 2.38}, {"member": "β-PbF₂(111)", "note": "[Pb with 2 C₂H₅] → [vacancy] + Pb(C₂H₅)₂. With 2 C₂H₅, 1 of the surface's own F has gone to a new site, and that state's energy includes this, on which the methods can differ much. By a learned potential, the surface with 2 C₂H₅ on its Pb atom and 2 F fewer is metastable by about 1.8 eV. With a first anionic ligand this site rebuilds locally, which in three cases gained only 0.1 to 0.2 eV in r²SCAN+rVV10. The other methods probably differ mostly over that, and not over the exchange. The vacancy rebuilds likewise. The whole face can rebuild to a lower form. Its own record lists a doubt.", "r²SCAN+rVV10": 1.3, "HSE06-D3(BJ)": 1.56, "rev-vdW-DF2": 1.35, "RPBE": 0.18, "ωB97M-V": 1.24}, {"member": "β-ZrF₄(-111)", "note": "[Zr with 4 C₂H₅] → [vacancy] + Zr(C₂H₅)₄. With 4 C₂H₅, a ligand is mainly bonded to a neighbouring Zr atom. By DFT, the surface with 4 C₂H₅ on its Zr atom and 4 F fewer is metastable by about 0.3 eV.", "r²SCAN+rVV10": 1.81, "HSE06-D3(BJ)": 1.72, "rev-vdW-DF2": 1.19, "ωB97M-V": 1.69}, {"member": "β-ZrF₄(100)", "note": "[Zr with 4 C₂H₅] → [vacancy] + Zr(C₂H₅)₄. With 4 C₂H₅, a form with a ligand on a neighbouring atom may lie lower. With 4 C₂H₅, a ligand is mainly bonded to a neighbouring Zr atom. With 4 C₂H₅, the bonding C of one lies under the surface, and no way there was calculated. So that state's energy isn't that of binding on top.", "r²SCAN+rVV10": 2.49, "HSE06-D3(BJ)": 2.09, "rev-vdW-DF2": 1.55, "ωB97M-V": 2.5}, {"member": "β-ZrF₄(100) with one added ZrF₄ unit", "note": "[Zr with 4 C₂H₅] → [vacancy] + Zr(C₂H₅)₄. It starts from a rebuilt surface, 0.06 eV below the prepared one in r²SCAN+rVV10, in which the Zr atom has 6 F as neighbours. HSE06-D3(BJ), rev-vdW-DF2 and above all RPBE put the prepared surface below the rebuilt one, which shifts their values wherever only one side is rebuilt. With 4 C₂H₅, a form with a ligand on a neighbouring atom may lie lower. With 4 C₂H₅, the Zr atom has moved 2.1 Å from its place in the rebuilt surface.", "r²SCAN+rVV10": 2.05, "HSE06-D3(BJ)": 1.79, "rev-vdW-DF2": 1.42, "RPBE": -1.0, "ωB97M-V": 2.02}]}, {"quantity": "the energy of the whole removal from this site, in eV", "methods_and_checks": ["A model of a step in thermal atomic layer etching. Materials and reagents are varied systematically, so this pair needn't be a known or workable etch. Each value is the energy of its equation's right side less the left, so a large positive one is a very unfavourable step. What isn't in square brackets is a gas. Each gas is the one written molecule, though some would condense or form dimers, as those of Al and Ga do strongly. Plane-wave PAW DFT, with no zero-point terms. Learned potentials proposed the structures, r²SCAN+rVV10 converged them, and any other method is a single point on those. RPBE has no dispersion term, so can put a state that dispersion binds, as it does a large adsorbed molecule, far too high. This sort missed our check against the temperatures at which chlorosilanes and TiCl₄ begin to etch fluoride powders, which tests only an order. Over 17 cases, the energy of an atom's whole removal from one flat face in r²SCAN+rVV10 put 28 of 38 like pairs (74%) in the measured order, where the mark was 75% and chance gives 50%. Those cases rest on seven slabs, and no other ligand or sort of surface was tested. With two or more ligands on the atom, one search alone can miss a far lower form. "], "members": [{"member": "BaF₂(111)", "note": "[surface] + 2 C₂H₆ → [vacancy] + Ba(C₂H₅)₂ + 2 HF.", "r²SCAN+rVV10": 11.82, "HSE06-D3(BJ)": 11.53, "rev-vdW-DF2": 11.22, "RPBE": 10.13, "ωB97M-V": 12.03}, {"member": "CaF₂(111)", "note": "[surface] + 2 C₂H₆ → [vacancy] + Ca(C₂H₅)₂ + 2 HF.", "r²SCAN+rVV10": 12.35, "HSE06-D3(BJ)": 12.09, "rev-vdW-DF2": 11.62, "RPBE": 10.51, "ωB97M-V": 12.39}, {"member": "CdF₂(111)", "note": "[surface] + 2 C₂H₆ → [vacancy] + Cd(C₂H₅)₂ + 2 HF.", "r²SCAN+rVV10": 6.5, "HSE06-D3(BJ)": 5.69, "rev-vdW-DF2": 5.34, "RPBE": 4.11, "ωB97M-V": 6.36}, {"member": "GaF₃(01-12) at its fivefold site", "note": "[surface] + 3 C₂H₆ → [vacancy] + Ga(C₂H₅)₃ + 3 HF. In r²SCAN+rVV10 the vacancy can heal by 1.1 eV.", "r²SCAN+rVV10": 7.96, "HSE06-D3(BJ)": 7.12, "rev-vdW-DF2": 6.72, "RPBE": 5.44, "ωB97M-V": 7.55}, {"member": "GaF₃(01-12) at its sixfold site", "note": "[surface] + 3 C₂H₆ → [vacancy] + Ga(C₂H₅)₃ + 3 HF. In r²SCAN+rVV10 the vacancy can heal by 1.0 eV.", "r²SCAN+rVV10": 7.87, "HSE06-D3(BJ)": 7.0, "rev-vdW-DF2": 6.61, "RPBE": 5.22, "ωB97M-V": 7.39}, {"member": "GaF₃(01-12) with one added GaF₃ unit", "note": "[surface] + 3 C₂H₆ → [vacancy] + Ga(C₂H₅)₃ + 3 HF.", "r²SCAN+rVV10": 6.2, "HSE06-D3(BJ)": 5.38, "rev-vdW-DF2": 5.14, "RPBE": 4.11, "ωB97M-V": 5.8}, {"member": "HfF₄(-111)", "note": "[surface] + 4 C₂H₆ → [vacancy] + Hf(C₂H₅)₄ + 4 HF. This slab ends otherwise than ZrF₄'s of the same face, with two terminal F on the site for one, so their difference isn't the element's.", "r²SCAN+rVV10": 13.11, "HSE06-D3(BJ)": 12.48, "rev-vdW-DF2": 12.24, "RPBE": 11.3, "ωB97M-V": 12.9}, {"member": "HfF₄(100)", "note": "[surface] + 4 C₂H₆ → [vacancy] + Hf(C₂H₅)₄ + 4 HF.", "r²SCAN+rVV10": 13.8, "HSE06-D3(BJ)": 12.91, "rev-vdW-DF2": 12.58, "RPBE": 10.95, "ωB97M-V": 13.63}, {"member": "HfF₄(100) with one added HfF₄ unit", "note": "[surface] + 4 C₂H₆ → [vacancy] + Hf(C₂H₅)₄ + 4 HF. It starts from a rebuilt surface, 0.09 eV below the prepared one in r²SCAN+rVV10, in which the Hf atom has 6 F as neighbours. HSE06-D3(BJ), rev-vdW-DF2 and above all RPBE put the prepared surface below the rebuilt one, which shifts their values wherever only one side is rebuilt.", "r²SCAN+rVV10": 12.36, "HSE06-D3(BJ)": 11.29, "rev-vdW-DF2": 11.16, "RPBE": 9.36, "ωB97M-V": 12.21}, {"member": "InF₃(01-12)", "note": "[surface] + 3 C₂H₆ → [vacancy] + In(C₂H₅)₃ + 3 HF.", "r²SCAN+rVV10": 7.81, "HSE06-D3(BJ)": 6.94, "rev-vdW-DF2": 6.57, "RPBE": 5.44, "ωB97M-V": 7.37}, {"member": "LaF₃(0001)", "note": "[surface] + 3 C₂H₆ → [vacancy] + La(C₂H₅)₃ + 3 HF.", "r²SCAN+rVV10": 14.64, "HSE06-D3(BJ)": 13.91, "rev-vdW-DF2": 13.58, "RPBE": 11.51, "ωB97M-V": 14.86}, {"member": "LiF(100)", "note": "[surface] + C₂H₆ → [vacancy] + Li(C₂H₅) + HF.", "r²SCAN+rVV10": 7.02, "HSE06-D3(BJ)": 6.98, "rev-vdW-DF2": 6.59, "RPBE": 6.0, "ωB97M-V": 6.84}, {"member": "MgF₂(110)", "note": "[surface] + 2 C₂H₆ → [vacancy] + Mg(C₂H₅)₂ + 2 HF. In r²SCAN+rVV10 the vacancy can heal by 1.0 eV.", "r²SCAN+rVV10": 10.83, "HSE06-D3(BJ)": 10.3, "rev-vdW-DF2": 9.86, "RPBE": 8.76, "ωB97M-V": 10.43}, {"member": "NiF₂(110)", "note": "[surface] + 2 C₂H₆ → [vacancy] + Ni(C₂H₅)₂ + 2 HF. The Ni ion's spin changes, on which methods differ much. In r²SCAN+rVV10 the vacancy can heal by 0.9 eV. HSE06-D3(BJ) and rev-vdW-DF2 are less sure here. Its own record lists a doubt.", "r²SCAN+rVV10": 7.33, "HSE06-D3(BJ)": 7.23, "rev-vdW-DF2": 5.22, "ωB97M-V": 7.79}, {"member": "ScF₃(100) at its fivefold site", "note": "[surface] + 3 C₂H₆ → [vacancy] + Sc(C₂H₅)₃ + 3 HF. In r²SCAN+rVV10 the vacancy can heal by 0.5 eV. Its own record lists a doubt.", "r²SCAN+rVV10": 13.03, "HSE06-D3(BJ)": 13.29, "rev-vdW-DF2": 12.64, "RPBE": 12.7, "ωB97M-V": 13.06}, {"member": "SnF₄(001)", "note": "[surface] + 4 C₂H₆ → [vacancy] + Sn(C₂H₅)₄ + 4 HF. Its own record lists a doubt.", "r²SCAN+rVV10": 8.05, "HSE06-D3(BJ)": 6.93, "rev-vdW-DF2": 6.41, "RPBE": 5.03, "ωB97M-V": 7.39}, {"member": "SrF₂(111)", "note": "[surface] + 2 C₂H₆ → [vacancy] + Sr(C₂H₅)₂ + 2 HF.", "r²SCAN+rVV10": 12.59, "HSE06-D3(BJ)": 12.28, "rev-vdW-DF2": 11.89, "RPBE": 10.81, "ωB97M-V": 12.64}, {"member": "YF₃(010)", "note": "[surface] + 3 C₂H₆ → [vacancy] + Y(C₂H₅)₃ + 3 HF.", "r²SCAN+rVV10": 14.72, "HSE06-D3(BJ)": 13.89, "rev-vdW-DF2": 13.64, "RPBE": 11.78, "ωB97M-V": 14.85}, {"member": "ZnF₂(110)", "note": "[surface] + 2 C₂H₆ → [vacancy] + Zn(C₂H₅)₂ + 2 HF. In r²SCAN+rVV10 the vacancy can heal by 0.7 eV.", "r²SCAN+rVV10": 6.06, "HSE06-D3(BJ)": 5.46, "rev-vdW-DF2": 4.99, "RPBE": 3.78, "ωB97M-V": 5.82}, {"member": "amorphous AlF₃", "note": "[surface] + 3 C₂H₆ → [vacancy] + Al(C₂H₅)₃ + 3 HF. Its own record lists a doubt.", "r²SCAN+rVV10": 10.66, "HSE06-D3(BJ)": 9.8, "rev-vdW-DF2": 9.68, "RPBE": 8.42, "ωB97M-V": 10.28}, {"member": "amorphous AlOF", "note": "[surface] + 3 C₂H₆ → [vacancy] + Al(C₂H₅)₃ + 3 HF. It starts from a rebuilt surface, 0.21 eV below the prepared one in r²SCAN+rVV10, in which the Al atom has 4 F and 2 O as neighbours. An O and an F have also traded sites about 5 Å from that atom, which gives 0.05 eV of that gain. Around the vacancy, 1 of the surface's own O has changed site. That state's energy includes this, on which the methods can differ much. In r²SCAN+rVV10 the vacancy can heal by 0.8 eV. Its own record lists a doubt.", "r²SCAN+rVV10": 11.83, "HSE06-D3(BJ)": 11.11, "rev-vdW-DF2": 10.58, "RPBE": 8.79, "ωB97M-V": 11.49}, {"member": "amorphous Al₂O₃ with 7.2 F per nm²", "note": "[surface] + 3 C₂H₆ → [vacancy] + Al(C₂H₅)₃ + 3 HF. The whole face can rebuild to a lower form. Its own record lists a doubt.", "r²SCAN+rVV10": 9.59, "HSE06-D3(BJ)": 9.08, "rev-vdW-DF2": 8.75, "RPBE": 7.75, "ωB97M-V": 9.23}, {"member": "amorphous GaF₃", "note": "[surface] + 3 C₂H₆ → [vacancy] + Ga(C₂H₅)₃ + 3 HF. In r²SCAN+rVV10 the vacancy can heal by 0.1 eV. Its own record lists a doubt.", "r²SCAN+rVV10": 6.3, "HSE06-D3(BJ)": 5.67, "rev-vdW-DF2": 5.44, "RPBE": 4.85, "ωB97M-V": 5.98}, {"member": "amorphous HfF₄", "note": "[surface] + 4 C₂H₆ → [vacancy] + Hf(C₂H₅)₄ + 4 HF. Its own record lists a doubt.", "r²SCAN+rVV10": 13.15, "HSE06-D3(BJ)": 12.41, "rev-vdW-DF2": 12.12, "RPBE": 10.85, "ωB97M-V": 13.0}, {"member": "amorphous HfOF₂", "note": "[surface] + 4 C₂H₆ → [vacancy] + Hf(C₂H₅)₄ + 4 HF. It starts from a rebuilt surface, 0.24 eV below the prepared one in r²SCAN+rVV10, in which the Hf atom has moved 2.1 Å and has 6 F and 1 O as neighbours. Its own record lists a doubt.", "r²SCAN+rVV10": 13.34, "HSE06-D3(BJ)": 12.33, "rev-vdW-DF2": 12.14, "RPBE": 10.36, "ωB97M-V": 13.23}, {"member": "amorphous HfO₂ with 6.7 F per nm²", "note": "[surface] + 4 C₂H₆ → [vacancy] + Hf(C₂H₅)₄ + 4 HF. It starts from a rebuilt surface, 0.21 eV below the prepared one in r²SCAN+rVV10, in which the Hf atom has 5 F and 1 O as neighbours. An O and an F beside that atom have traded sites. Around the vacancy, 1 of the surface's own O has changed site. That state's energy includes this, on which the methods can differ much. The whole face can rebuild to a lower form. Its own record lists a doubt.", "r²SCAN+rVV10": 14.68, "HSE06-D3(BJ)": 13.95, "rev-vdW-DF2": 13.53, "RPBE": 12.11, "ωB97M-V": 14.61}, {"member": "amorphous ZrF₄", "note": "[surface] + 4 C₂H₆ → [vacancy] + Zr(C₂H₅)₄ + 4 HF. Its own record lists a doubt.", "r²SCAN+rVV10": 13.27, "HSE06-D3(BJ)": 12.58, "rev-vdW-DF2": 12.48, "RPBE": 11.69, "ωB97M-V": 13.16}, {"member": "fluorinated bixbyite In₂O₃(111), with 3.4 F per nm²", "note": "[surface] + 3 C₂H₆ → [vacancy] + In(C₂H₅)₃ + 3 HF.", "r²SCAN+rVV10": 9.6, "HSE06-D3(BJ)": 8.71, "rev-vdW-DF2": 8.26, "RPBE": 6.82, "ωB97M-V": 9.38}, {"member": "fluorinated monoclinic HfO₂(-111), with 18.3 F per nm²", "note": "[surface] + 4 C₂H₆ → [vacancy] + Hf(C₂H₅)₄ + 4 HF. It starts from a rebuilt surface, 1.19 eV below the prepared one in r²SCAN+rVV10, in which the Hf atom has already come out onto the surface, 6.3 Å from its site, and has 6 F as neighbours. An O and an F have also traded sites 8 Å from that atom, which gives 0.2 eV of that gain. The whole face can rebuild to a lower form. Its own record lists a doubt.", "r²SCAN+rVV10": 12.93, "HSE06-D3(BJ)": 12.27, "rev-vdW-DF2": 12.08, "RPBE": 11.17, "ωB97M-V": 12.81}, {"member": "fluorinated monoclinic ZrO₂(-111), with 18.0 F per nm²", "note": "[surface] + 4 C₂H₆ → [vacancy] + Zr(C₂H₅)₄ + 4 HF. It starts from a rebuilt surface, 0.85 eV below the prepared one in r²SCAN+rVV10, in which the Zr atom has already come out onto the surface, 6.4 Å from its site, and has 6 F as neighbours. An O and an F have also traded sites 8 Å from that atom, which gives 0.2 eV of that gain. The whole face can rebuild to a lower form. Its own record lists a doubt.", "r²SCAN+rVV10": 12.95, "HSE06-D3(BJ)": 12.31, "rev-vdW-DF2": 12.19, "RPBE": 11.24, "ωB97M-V": 12.89}, {"member": "fluorinated rutile SnO₂(110), with 9.3 F per nm²", "note": "[surface] + 4 C₂H₆ → [vacancy] + Sn(C₂H₅)₄ + 4 HF. Its own record lists a doubt.", "r²SCAN+rVV10": 9.44, "HSE06-D3(BJ)": 8.62, "rev-vdW-DF2": 7.83, "RPBE": 6.23, "ωB97M-V": 9.08}, {"member": "fluorinated wurtzite ZnO(10-10), with 11.9 F per nm²", "note": "[surface] + 2 C₂H₆ → [vacancy] + Zn(C₂H₅)₂ + 2 HF. Around the vacancy, 1 of the surface's own O has changed site. That state's energy includes this, on which the methods can differ much. The whole face can rebuild to a lower form.", "r²SCAN+rVV10": 4.79, "HSE06-D3(BJ)": 4.46, "rev-vdW-DF2": 4.11, "RPBE": 3.36, "ωB97M-V": 4.64}, {"member": "fluorinated α-Al₂O₃(0001), with 10.2 F per nm²", "note": "[surface] + 3 C₂H₆ → [vacancy] + Al(C₂H₅)₃ + 3 HF. It starts from a rebuilt surface, 0.97 eV below the prepared one in r²SCAN+rVV10, in which the Al atom has moved 5.5 Å and has 3 F and 3 O as neighbours. Its own record lists a doubt.", "r²SCAN+rVV10": 10.72, "HSE06-D3(BJ)": 10.16, "rev-vdW-DF2": 9.88, "RPBE": 8.85, "ωB97M-V": 10.38}, {"member": "fluorinated α-Al₂O₃(0001), with 15.3 F per nm²", "note": "[surface] + 3 C₂H₆ → [vacancy] + Al(C₂H₅)₃ + 3 HF. Its own record lists a doubt.", "r²SCAN+rVV10": 11.12, "HSE06-D3(BJ)": 10.47, "rev-vdW-DF2": 10.0, "RPBE": 8.44, "ωB97M-V": 10.75}, {"member": "fluorinated β-Ga₂O₃(010), with 11.6 F per nm²", "note": "[surface] + 3 C₂H₆ → [vacancy] + Ga(C₂H₅)₃ + 3 HF. In r²SCAN+rVV10 the vacancy can heal by 1.2 eV. The whole face can rebuild to a lower form.", "r²SCAN+rVV10": 8.17, "HSE06-D3(BJ)": 7.24, "rev-vdW-DF2": 6.97, "RPBE": 5.37, "ωB97M-V": 7.9}, {"member": "α-AlF₃(01-12) at its fivefold site", "note": "[surface] + 3 C₂H₆ → [vacancy] + Al(C₂H₅)₃ + 3 HF. In r²SCAN+rVV10 the vacancy can heal by 0.7 eV.", "r²SCAN+rVV10": 11.96, "HSE06-D3(BJ)": 11.1, "rev-vdW-DF2": 10.75, "RPBE": 9.23, "ωB97M-V": 11.54}, {"member": "α-AlF₃(01-12) at its sixfold site", "note": "[surface] + 3 C₂H₆ → [vacancy] + Al(C₂H₅)₃ + 3 HF. In r²SCAN+rVV10 the vacancy can heal by 0.8 eV.", "r²SCAN+rVV10": 12.03, "HSE06-D3(BJ)": 11.17, "rev-vdW-DF2": 10.8, "RPBE": 9.31, "ωB97M-V": 11.6}, {"member": "α-AlF₃(01-12) with one added AlF₃ unit", "note": "[surface] + 3 C₂H₆ → [vacancy] + Al(C₂H₅)₃ + 3 HF.", "r²SCAN+rVV10": 9.78, "HSE06-D3(BJ)": 9.06, "rev-vdW-DF2": 8.84, "RPBE": 7.81, "ωB97M-V": 9.4}, {"member": "α-AlF₃(11-20)", "note": "[surface] + 3 C₂H₆ → [vacancy] + Al(C₂H₅)₃ + 3 HF. In r²SCAN+rVV10 the vacancy can heal by 0.9 eV.", "r²SCAN+rVV10": 10.55, "HSE06-D3(BJ)": 9.78, "rev-vdW-DF2": 9.51, "RPBE": 8.23, "ωB97M-V": 10.13}, {"member": "β-PbF₂(111)", "note": "[surface] + 2 C₂H₆ → [vacancy] + Pb(C₂H₅)₂ + 2 HF. With a first anionic ligand this site rebuilds locally, which in three cases gained only 0.1 to 0.2 eV in r²SCAN+rVV10. The other methods probably differ mostly over that, and not over the exchange. The vacancy rebuilds likewise. The whole face can rebuild to a lower form. Its own record lists a doubt.", "r²SCAN+rVV10": 6.05, "HSE06-D3(BJ)": 6.1, "rev-vdW-DF2": 6.46, "RPBE": 6.23, "ωB97M-V": 5.93}, {"member": "β-ZrF₄(-111)", "note": "[surface] + 4 C₂H₆ → [vacancy] + Zr(C₂H₅)₄ + 4 HF.", "r²SCAN+rVV10": 13.04, "HSE06-D3(BJ)": 12.26, "rev-vdW-DF2": 12.11, "RPBE": 10.87, "ωB97M-V": 12.93}, {"member": "β-ZrF₄(100)", "note": "[surface] + 4 C₂H₆ → [vacancy] + Zr(C₂H₅)₄ + 4 HF.", "r²SCAN+rVV10": 13.74, "HSE06-D3(BJ)": 12.94, "rev-vdW-DF2": 12.66, "RPBE": 11.0, "ωB97M-V": 13.68}, {"member": "β-ZrF₄(100) with one added ZrF₄ unit", "note": "[surface] + 4 C₂H₆ → [vacancy] + Zr(C₂H₅)₄ + 4 HF. It starts from a rebuilt surface, 0.06 eV below the prepared one in r²SCAN+rVV10, in which the Zr atom has 6 F as neighbours. HSE06-D3(BJ), rev-vdW-DF2 and above all RPBE put the prepared surface below the rebuilt one, which shifts their values wherever only one side is rebuilt.", "r²SCAN+rVV10": 12.39, "HSE06-D3(BJ)": 11.38, "rev-vdW-DF2": 11.3, "RPBE": 9.48, "ωB97M-V": 12.31}]}, {"quantity": "the energy of the whole removal from the bulk crystal, in eV", "methods_and_checks": ["A model of a step in thermal atomic layer etching. Materials and reagents are varied systematically, so this pair needn't be a known or workable etch. Each value is the energy of its equation's right side less the left, so a large positive one is a very unfavourable step. What isn't in square brackets is a gas. Each gas is the one written molecule, though some would condense or form dimers, as those of Al and Ga do strongly. Plane-wave PAW DFT, with no zero-point terms. Learned potentials proposed the structures, r²SCAN+rVV10 converged them, and any other method is a single point on those. RPBE has no dispersion term, so can put a state that dispersion binds, as it does a large adsorbed molecule, far too high. This sort missed our check against the temperatures at which chlorosilanes and TiCl₄ begin to etch fluoride powders, which tests only an order. Over 17 cases, the energy of an atom's whole removal from one flat face in r²SCAN+rVV10 put 28 of 38 like pairs (74%) in the measured order, where the mark was 75% and chance gives 50%. Those cases rest on seven slabs, and no other ligand or sort of surface was tested. With two or more ligands on the atom, one search alone can miss a far lower form. "], "members": [{"member": "BaF₂(111)", "note": "[Ba's share of the crystal] + 2 C₂H₆ → Ba(C₂H₅)₂ + 2 HF. It doesn't depend on the face.", "r²SCAN+rVV10": 9.87, "HSE06-D3(BJ)": 9.69, "rev-vdW-DF2": 9.41, "RPBE": 8.62, "ωB97M-V": 9.99}, {"member": "CaF₂(111)", "note": "[Ca's share of the crystal] + 2 C₂H₆ → Ca(C₂H₅)₂ + 2 HF. It doesn't depend on the face.", "r²SCAN+rVV10": 10.42, "HSE06-D3(BJ)": 10.2, "rev-vdW-DF2": 9.83, "RPBE": 8.96, "ωB97M-V": 10.33}, {"member": "CdF₂(111)", "note": "[Cd's share of the crystal] + 2 C₂H₆ → Cd(C₂H₅)₂ + 2 HF. It doesn't depend on the face.", "r²SCAN+rVV10": 5.02, "HSE06-D3(BJ)": 4.42, "rev-vdW-DF2": 4.09, "RPBE": 3.2, "ωB97M-V": 4.84}, {"member": "GaF₃(01-12) at its fivefold site", "note": "[Ga's share of the crystal] + 3 C₂H₆ → Ga(C₂H₅)₃ + 3 HF. It doesn't depend on the face.", "r²SCAN+rVV10": 6.13, "HSE06-D3(BJ)": 5.42, "rev-vdW-DF2": 5.2, "RPBE": 4.3, "ωB97M-V": 5.75}, {"member": "GaF₃(01-12) at its sixfold site", "note": "[Ga's share of the crystal] + 3 C₂H₆ → Ga(C₂H₅)₃ + 3 HF. It doesn't depend on the face.", "r²SCAN+rVV10": 6.13, "HSE06-D3(BJ)": 5.42, "rev-vdW-DF2": 5.2, "RPBE": 4.3, "ωB97M-V": 5.75}, {"member": "GaF₃(01-12) with one added GaF₃ unit", "note": "[Ga's share of the crystal] + 3 C₂H₆ → Ga(C₂H₅)₃ + 3 HF. It doesn't depend on the face.", "r²SCAN+rVV10": 6.13, "HSE06-D3(BJ)": 5.42, "rev-vdW-DF2": 5.2, "RPBE": 4.3, "ωB97M-V": 5.75}, {"member": "HfF₄(-111)", "note": "[Hf's share of the crystal] + 4 C₂H₆ → Hf(C₂H₅)₄ + 4 HF. It doesn't depend on the face.", "r²SCAN+rVV10": 12.88, "HSE06-D3(BJ)": 12.06, "rev-vdW-DF2": 11.87, "RPBE": 10.63, "ωB97M-V": 12.72}, {"member": "HfF₄(100)", "note": "[Hf's share of the crystal] + 4 C₂H₆ → Hf(C₂H₅)₄ + 4 HF. It doesn't depend on the face.", "r²SCAN+rVV10": 12.88, "HSE06-D3(BJ)": 12.06, "rev-vdW-DF2": 11.87, "RPBE": 10.63, "ωB97M-V": 12.72}, {"member": "HfF₄(100) with one added HfF₄ unit", "note": "[Hf's share of the crystal] + 4 C₂H₆ → Hf(C₂H₅)₄ + 4 HF. It doesn't depend on the face.", "r²SCAN+rVV10": 12.88, "HSE06-D3(BJ)": 12.06, "rev-vdW-DF2": 11.87, "RPBE": 10.63, "ωB97M-V": 12.72}, {"member": "InF₃(01-12)", "note": "[In's share of the crystal] + 3 C₂H₆ → In(C₂H₅)₃ + 3 HF. It doesn't depend on the face.", "r²SCAN+rVV10": 6.62, "HSE06-D3(BJ)": 5.86, "rev-vdW-DF2": 5.66, "RPBE": 4.89, "ωB97M-V": 6.21}, {"member": "LaF₃(0001)", "note": "[La's share of the crystal] + 3 C₂H₆ → La(C₂H₅)₃ + 3 HF. It doesn't depend on the face.", "r²SCAN+rVV10": 12.91, "HSE06-D3(BJ)": 12.44, "rev-vdW-DF2": 12.19, "RPBE": 10.85, "ωB97M-V": 13.09}, {"member": "LiF(100)", "note": "[Li's share of the crystal] + C₂H₆ → Li(C₂H₅) + HF. It doesn't depend on the face.", "r²SCAN+rVV10": 5.86, "HSE06-D3(BJ)": 5.88, "rev-vdW-DF2": 5.53, "RPBE": 5.08, "ωB97M-V": 5.71}, {"member": "MgF₂(110)", "note": "[Mg's share of the crystal] + 2 C₂H₆ → Mg(C₂H₅)₂ + 2 HF. It doesn't depend on the face.", "r²SCAN+rVV10": 9.0, "HSE06-D3(BJ)": 8.58, "rev-vdW-DF2": 8.25, "RPBE": 7.42, "ωB97M-V": 8.65}, {"member": "NiF₂(110)", "note": "[Ni's share of the crystal] + 2 C₂H₆ → Ni(C₂H₅)₂ + 2 HF. The Ni ion's spin changes, on which methods differ much. It doesn't depend on the face. Its own record lists a doubt.", "r²SCAN+rVV10": 5.37, "HSE06-D3(BJ)": 5.42, "rev-vdW-DF2": 3.7, "RPBE": 3.26, "ωB97M-V": 5.79}, {"member": "ScF₃(100) at its fivefold site", "note": "[Sc's share of the crystal] + 3 C₂H₆ → Sc(C₂H₅)₃ + 3 HF. It doesn't depend on the face. Its own record lists a doubt.", "r²SCAN+rVV10": 11.75, "HSE06-D3(BJ)": 11.46, "rev-vdW-DF2": 11.13, "RPBE": 10.61, "ωB97M-V": 11.75}, {"member": "SnF₄(001)", "note": "[Sn's share of the crystal] + 4 C₂H₆ → Sn(C₂H₅)₄ + 4 HF. It doesn't depend on the face. Its own record lists a doubt.", "r²SCAN+rVV10": 5.62, "HSE06-D3(BJ)": 4.63, "rev-vdW-DF2": 4.6, "RPBE": 3.85, "ωB97M-V": 5.06}, {"member": "SrF₂(111)", "note": "[Sr's share of the crystal] + 2 C₂H₆ → Sr(C₂H₅)₂ + 2 HF. It doesn't depend on the face.", "r²SCAN+rVV10": 10.43, "HSE06-D3(BJ)": 10.21, "rev-vdW-DF2": 9.87, "RPBE": 9.05, "ωB97M-V": 10.4}, {"member": "YF₃(010)", "note": "[Y's share of the crystal] + 3 C₂H₆ → Y(C₂H₅)₃ + 3 HF. It doesn't depend on the face.", "r²SCAN+rVV10": 12.97, "HSE06-D3(BJ)": 12.42, "rev-vdW-DF2": 12.16, "RPBE": 10.89, "ωB97M-V": 13.01}, {"member": "ZnF₂(110)", "note": "[Zn's share of the crystal] + 2 C₂H₆ → Zn(C₂H₅)₂ + 2 HF. It doesn't depend on the face.", "r²SCAN+rVV10": 4.88, "HSE06-D3(BJ)": 4.45, "rev-vdW-DF2": 4.07, "RPBE": 3.23, "ωB97M-V": 4.69}, {"member": "α-AlF₃(01-12) at its fivefold site", "note": "[Al's share of the crystal] + 3 C₂H₆ → Al(C₂H₅)₃ + 3 HF. It doesn't depend on the face.", "r²SCAN+rVV10": 9.7, "HSE06-D3(BJ)": 9.01, "rev-vdW-DF2": 8.82, "RPBE": 7.81, "ωB97M-V": 9.33}, {"member": "α-AlF₃(01-12) at its sixfold site", "note": "[Al's share of the crystal] + 3 C₂H₆ → Al(C₂H₅)₃ + 3 HF. It doesn't depend on the face.", "r²SCAN+rVV10": 9.7, "HSE06-D3(BJ)": 9.01, "rev-vdW-DF2": 8.82, "RPBE": 7.81, "ωB97M-V": 9.33}, {"member": "α-AlF₃(01-12) with one added AlF₃ unit", "note": "[Al's share of the crystal] + 3 C₂H₆ → Al(C₂H₅)₃ + 3 HF. It doesn't depend on the face.", "r²SCAN+rVV10": 9.7, "HSE06-D3(BJ)": 9.01, "rev-vdW-DF2": 8.82, "RPBE": 7.81, "ωB97M-V": 9.33}, {"member": "α-AlF₃(11-20)", "note": "[Al's share of the crystal] + 3 C₂H₆ → Al(C₂H₅)₃ + 3 HF. It doesn't depend on the face.", "r²SCAN+rVV10": 9.7, "HSE06-D3(BJ)": 9.01, "rev-vdW-DF2": 8.82, "RPBE": 7.81, "ωB97M-V": 9.33}, {"member": "β-PbF₂(111)", "note": "[Pb's share of the crystal] + 2 C₂H₆ → Pb(C₂H₅)₂ + 2 HF. It doesn't depend on the face. Its own record lists a doubt.", "r²SCAN+rVV10": 5.78, "HSE06-D3(BJ)": 5.36, "rev-vdW-DF2": 5.43, "RPBE": 4.7, "ωB97M-V": 5.56}, {"member": "β-ZrF₄(-111)", "note": "[Zr's share of the crystal] + 4 C₂H₆ → Zr(C₂H₅)₄ + 4 HF. It doesn't depend on the face.", "r²SCAN+rVV10": 12.89, "HSE06-D3(BJ)": 12.13, "rev-vdW-DF2": 11.98, "RPBE": 10.73, "ωB97M-V": 12.81}, {"member": "β-ZrF₄(100)", "note": "[Zr's share of the crystal] + 4 C₂H₆ → Zr(C₂H₅)₄ + 4 HF. It doesn't depend on the face.", "r²SCAN+rVV10": 12.89, "HSE06-D3(BJ)": 12.13, "rev-vdW-DF2": 11.98, "RPBE": 10.73, "ωB97M-V": 12.81}, {"member": "β-ZrF₄(100) with one added ZrF₄ unit", "note": "[Zr's share of the crystal] + 4 C₂H₆ → Zr(C₂H₅)₄ + 4 HF. It doesn't depend on the face.", "r²SCAN+rVV10": 12.89, "HSE06-D3(BJ)": 12.13, "rev-vdW-DF2": 11.98, "RPBE": 10.73, "ωB97M-V": 12.81}], "agreement": {"margin": 0.03, "all methods but RPBE": {"on_each_member's_sign": {"agree": 27, "disagree": 0}, "on_each_pair's_order": {"agree": 303, "disagree": 15, "too_close_to_tell": 33}}, "all methods": {"on_each_member's_sign": {"agree": 27, "disagree": 0}, "on_each_pair's_order": {"agree": 300, "disagree": 16, "too_close_to_tell": 35}}, "HSE06-D3(BJ) against r²SCAN+rVV10": {"on_each_member's_sign": {"agree": 27, "disagree": 0}, "on_each_pair's_order": {"agree": 309, "disagree": 5, "too_close_to_tell": 37}, "mean_difference": -0.56, "mean_absolute_difference_as_percent_of_the_mean_size": 6.1, "mean_absolute_difference_in_changes_between_members_as_percent_of_their_mean_size": 8.6}, "rev-vdW-DF2 against r²SCAN+rVV10": {"on_each_member's_sign": {"agree": 27, "disagree": 0}, "on_each_pair's_order": {"agree": 310, "disagree": 8, "too_close_to_tell": 33}, "mean_difference": -0.839, "mean_absolute_difference_as_percent_of_the_mean_size": 9.0, "mean_absolute_difference_in_changes_between_members_as_percent_of_their_mean_size": 7.6}, "ωB97M-V against r²SCAN+rVV10": {"on_each_member's_sign": {"agree": 27, "disagree": 0}, "on_each_pair's_order": {"agree": 313, "disagree": 7, "too_close_to_tell": 31}, "mean_difference": -0.176, "mean_absolute_difference_as_percent_of_the_mean_size": 2.5, "mean_absolute_difference_in_changes_between_members_as_percent_of_their_mean_size": 6.9}, "RPBE against r²SCAN+rVV10": {"on_each_member's_sign": {"agree": 27, "disagree": 0}, "on_each_pair's_order": {"agree": 308, "disagree": 7, "too_close_to_tell": 36}, "mean_difference": -1.78, "mean_absolute_difference_as_percent_of_the_mean_size": 19.2, "mean_absolute_difference_in_changes_between_members_as_percent_of_their_mean_size": 12.4}}}, {"quantity": "the energy to take up the last ligand from another reagent, in eV", "methods_and_checks": ["A model of a step in thermal atomic layer etching. Materials and reagents are varied systematically, so this pair needn't be a known or workable etch. Each value is the energy of its equation's right side less the left, so a large positive one is a very unfavourable step. What isn't in square brackets is a gas. Each gas is the one written molecule, though some would condense or form dimers, as those of Al and Ga do strongly. Plane-wave PAW DFT, with no zero-point terms. Learned potentials proposed the structures, r²SCAN+rVV10 converged them, and any other method is a single point on those. RPBE has no dispersion term, so can put a state that dispersion binds, as it does a large adsorbed molecule, far too high. This sort missed our check against the temperatures at which chlorosilanes and TiCl₄ begin to etch fluoride powders, which tests only an order. Over 17 cases, the energy of an atom's whole removal from one flat face in r²SCAN+rVV10 put 28 of 38 like pairs (74%) in the measured order, where the mark was 75% and chance gives 50%. Those cases rest on seven slabs, and no other ligand or sort of surface was tested. With two or more ligands on the atom, one search alone can miss a far lower form. "], "members": [{"member": "CaF₂(111)", "note": "[Ca with 1 C₂H₅] + Zn(C₂H₅)₂ → [Ca with 2 C₂H₅] + ZnF(C₂H₅). With 2 C₂H₅, a form with a ligand on a neighbouring atom may lie lower.", "r²SCAN+rVV10": 2.03, "HSE06-D3(BJ)": 1.97, "rev-vdW-DF2": 2.03, "RPBE": 2.34, "ωB97M-V": 2.03}, {"member": "CdF₂(111)", "note": "One of its states wasn't found as a sound minimum, though it may have one."}, {"member": "GaF₃(01-12) at its fivefold site", "note": "No reliable value was found."}, {"member": "GaF₃(01-12) at its sixfold site", "note": "No reliable value was found."}, {"member": "GaF₃(01-12) with one added GaF₃ unit", "note": "[Ga with 2 C₂H₅] + Zn(C₂H₅)₂ → [Ga with 3 C₂H₅] + ZnF(C₂H₅). With 2 C₂H₅, the Ga atom has moved 2.1 Å from its site. With 3 C₂H₅, the Ga atom has moved 2.2 Å from its site, and is already partly removed. With 3 C₂H₅, a ligand is mainly bonded to a neighbouring Ga atom. By a learned potential, the surface with 3 C₂H₅ on its Ga atom and 3 F fewer is metastable by about 1.4 eV.", "r²SCAN+rVV10": 0.56, "HSE06-D3(BJ)": 0.53, "rev-vdW-DF2": 0.39, "RPBE": 0.84, "ωB97M-V": 0.53}, {"member": "HfF₄(-111)", "note": "[Hf with 3 C₂H₅] + Zn(C₂H₅)₂ → [Hf with 4 C₂H₅] + ZnF(C₂H₅). With 3 C₂H₅, a form with a ligand on a neighbouring atom may lie lower. With 4 C₂H₅, a form with a ligand on a neighbouring atom may lie lower. With 4 C₂H₅, a ligand is mainly bonded to a neighbouring Hf atom. This slab ends otherwise than ZrF₄'s of the same face, with two terminal F on the site for one, so their difference isn't the element's.", "r²SCAN+rVV10": 1.9, "HSE06-D3(BJ)": 1.9, "rev-vdW-DF2": 1.84, "RPBE": 2.23, "ωB97M-V": 1.89}, {"member": "HfF₄(100)", "note": "[Hf with 3 C₂H₅] + Zn(C₂H₅)₂ → [Hf with 4 C₂H₅] + ZnF(C₂H₅). With 3 C₂H₅, a form with a ligand on a neighbouring atom may lie lower. With 4 C₂H₅, a form with a ligand on a neighbouring atom may lie lower. With 4 C₂H₅, the bonding C of one lies under the surface, and no way there was calculated. So that state's energy isn't that of binding on top.", "r²SCAN+rVV10": 1.96, "rev-vdW-DF2": 1.9, "ωB97M-V": 2.0}, {"member": "HfF₄(100) with one added HfF₄ unit", "note": "[Hf with 3 C₂H₅] + Zn(C₂H₅)₂ → [Hf with 4 C₂H₅] + ZnF(C₂H₅). It starts from a rebuilt surface, 0.09 eV below the prepared one in r²SCAN+rVV10, in which the Hf atom has 6 F as neighbours. HSE06-D3(BJ), rev-vdW-DF2 and above all RPBE put the prepared surface below the rebuilt one, which shifts their values wherever only one side is rebuilt. With 3 C₂H₅, a form with a ligand on a neighbouring atom may lie lower. With 3 C₂H₅, a ligand is mainly bonded to a neighbouring Hf atom. With 4 C₂H₅, a form with a ligand on a neighbouring atom may lie lower. With 4 C₂H₅, the Hf atom has moved 2.1 Å from its place in the rebuilt surface. With 4 C₂H₅, a ligand is mainly bonded to a neighbouring Hf atom.", "r²SCAN+rVV10": 1.83, "HSE06-D3(BJ)": 1.76, "rev-vdW-DF2": 1.75, "ωB97M-V": 1.84}, {"member": "InF₃(01-12)", "note": "[In with 2 C₂H₅] + Zn(C₂H₅)₂ → [In with 3 C₂H₅] + ZnF(C₂H₅). With 2 C₂H₅, 1 of the surface's own F has gone to a new site, and that state's energy includes this, on which the methods can differ much. With 2 C₂H₅, a ligand is mainly bonded to a neighbouring In atom. With 3 C₂H₅, the In atom has moved 3.3 Å from its site, and is already partly removed. With 3 C₂H₅, a ligand is mainly bonded to a neighbouring In atom. By a learned potential, the surface with 2 C₂H₅ on its In atom and 2 F fewer is metastable by about 1.5 eV.", "r²SCAN+rVV10": 0.91, "HSE06-D3(BJ)": 0.89, "rev-vdW-DF2": 0.82, "RPBE": 1.39, "ωB97M-V": 0.79}, {"member": "LaF₃(0001)", "note": "[La with 2 C₂H₅] + Zn(C₂H₅)₂ → [La with 3 C₂H₅] + ZnF(C₂H₅). With 3 C₂H₅, a ligand is mainly bonded to a neighbouring La atom. By a learned potential, the surface with 3 C₂H₅ on its La atom and 3 F fewer is metastable by about 0.4 eV.", "r²SCAN+rVV10": 2.33, "HSE06-D3(BJ)": 2.22, "rev-vdW-DF2": 2.28, "RPBE": 2.66}, {"member": "LiF(100)", "note": "[surface] + Zn(C₂H₅)₂ → [Li with 1 C₂H₅] + ZnF(C₂H₅).", "r²SCAN+rVV10": 2.53, "HSE06-D3(BJ)": 2.41, "rev-vdW-DF2": 2.52, "RPBE": 2.68, "ωB97M-V": 2.52}, {"member": "MgF₂(110)", "note": "[Mg with 1 C₂H₅] + Zn(C₂H₅)₂ → [Mg with 2 C₂H₅] + ZnF(C₂H₅). With 2 C₂H₅, a form with a ligand on a neighbouring atom may lie lower.", "r²SCAN+rVV10": 2.54, "HSE06-D3(BJ)": 2.47, "rev-vdW-DF2": 2.53, "RPBE": 2.9, "ωB97M-V": 2.52}, {"member": "NiF₂(110)", "note": "[Ni with 1 C₂H₅] + Zn(C₂H₅)₂ → [Ni with 2 C₂H₅] + ZnF(C₂H₅). rev-vdW-DF2 is less sure here. Its own record lists a doubt.", "r²SCAN+rVV10": 1.15, "HSE06-D3(BJ)": 1.62, "rev-vdW-DF2": 0.39, "RPBE": 1.09}, {"member": "ScF₃(100) at its fivefold site", "note": "[Sc with 2 C₂H₅] + Zn(C₂H₅)₂ → [Sc with 3 C₂H₅] + ZnF(C₂H₅). With 2 C₂H₅, a form with a ligand on a neighbouring atom may lie lower. With 3 C₂H₅, a form with a ligand on a neighbouring atom may lie lower. Its own record lists a doubt.", "r²SCAN+rVV10": 1.85, "HSE06-D3(BJ)": 1.97, "rev-vdW-DF2": 1.91, "RPBE": 2.48, "ωB97M-V": 1.94}, {"member": "SnF₄(001)", "note": "No reliable value was found."}, {"member": "SrF₂(111)", "note": "[Sr with 1 C₂H₅] + Zn(C₂H₅)₂ → [Sr with 2 C₂H₅] + ZnF(C₂H₅). With 2 C₂H₅, a form with a ligand on a neighbouring atom may lie lower.", "r²SCAN+rVV10": 1.99, "rev-vdW-DF2": 2.0, "RPBE": 2.31, "ωB97M-V": 1.97}, {"member": "ZnF₂(110)", "note": "[Zn with 1 C₂H₅] + Zn(C₂H₅)₂ → [Zn with 2 C₂H₅] + ZnF(C₂H₅). With 2 C₂H₅, the Zn atom has moved 2.2 Å from its site, and is already partly removed. With 2 C₂H₅, a ligand is mainly bonded to a neighbouring Zn atom. By a learned potential, the surface with 2 C₂H₅ on its Zn atom and 2 F fewer is metastable by about 1.2 eV.", "r²SCAN+rVV10": 0.6, "HSE06-D3(BJ)": 0.41, "rev-vdW-DF2": 0.18, "RPBE": -0.08, "ωB97M-V": 0.6}, {"member": "amorphous AlF₃", "note": "No reliable value was found."}, {"member": "amorphous AlOF", "note": "[Al with 2 C₂H₅] + Zn(C₂H₅)₂ → [Al with 3 C₂H₅] + ZnF(C₂H₅). It starts from a rebuilt surface, 0.21 eV below the prepared one in r²SCAN+rVV10, in which the Al atom has 4 F and 2 O as neighbours. An O and an F have also traded sites about 5 Å from that atom, which gives 0.05 eV of that gain. With 2 C₂H₅, 1 of the surface's own O has changed site. That state's energy includes this, on which the methods can differ much. With 3 C₂H₅, 1 of the surface's own O has changed site. That state's energy includes this, on which the methods can differ much. With 3 C₂H₅, the Al atom has moved 3.2 Å from its place in the rebuilt surface, and is already partly removed. By a learned potential, the surface with 3 C₂H₅ on its Al atom and 3 F fewer is metastable by about 1.7 eV. Its own record lists a doubt.", "r²SCAN+rVV10": 2.58, "HSE06-D3(BJ)": 2.3, "rev-vdW-DF2": 2.04, "RPBE": 1.28, "ωB97M-V": 2.51}, {"member": "amorphous Al₂O₃ with 7.2 F per nm²", "note": "[Al with 2 C₂H₅] + Zn(C₂H₅)₂ → [Al with 3 C₂H₅] + ZnF(C₂H₅). With 2 C₂H₅, the Al atom has moved 2.7 Å from its site. With 3 C₂H₅, the Al atom has moved 2.3 Å from its site. With 3 C₂H₅, a ligand is mainly bonded to a neighbouring Al atom. By a learned potential, the surface with 3 C₂H₅ on its Al atom and 3 F fewer is metastable by about 1.0 eV. The whole face can rebuild to a lower form. Its own record lists a doubt.", "r²SCAN+rVV10": 1.65, "HSE06-D3(BJ)": 1.51, "rev-vdW-DF2": 1.5, "RPBE": 1.79, "ωB97M-V": 1.59}, {"member": "amorphous GaF₃", "note": "[Ga with 2 C₂H₅] + Zn(C₂H₅)₂ → [Ga with 3 C₂H₅] + ZnF(C₂H₅). With 2 C₂H₅, the Ga atom has moved 3.4 Å from its site, and is already partly removed. With 3 C₂H₅, the Ga atom has moved 2.3 Å from its site, and is already partly removed. With 3 C₂H₅, a ligand is mainly bonded to a neighbouring Ga atom. By a learned potential, the surface with 3 C₂H₅ on its Ga atom and 3 F fewer is metastable by about 0.6 eV. Its own record lists a doubt.", "r²SCAN+rVV10": 0.54, "HSE06-D3(BJ)": 0.27, "rev-vdW-DF2": 0.19, "RPBE": 0.11, "ωB97M-V": 0.47}, {"member": "amorphous HfF₄", "note": "[Hf with 3 C₂H₅] + Zn(C₂H₅)₂ → [Hf with 4 C₂H₅] + ZnF(C₂H₅). With 3 C₂H₅, a form with a ligand on a neighbouring atom may lie lower. With 4 C₂H₅, a form with a ligand on a neighbouring atom may lie lower. Its own record lists a doubt.", "r²SCAN+rVV10": 1.78, "HSE06-D3(BJ)": 1.68, "rev-vdW-DF2": 1.71, "ωB97M-V": 1.81}, {"member": "amorphous HfOF₂", "note": "[Hf with 3 C₂H₅] + Zn(C₂H₅)₂ → [Hf with 4 C₂H₅] + ZnF(C₂H₅). It starts from a rebuilt surface, 0.24 eV below the prepared one in r²SCAN+rVV10, in which the Hf atom has moved 2.1 Å and has 6 F and 1 O as neighbours. With 3 C₂H₅, a form with a ligand on a neighbouring atom may lie lower. With 3 C₂H₅, 1 of the surface's own F has gone to a new site, and that state's energy includes this, on which the methods can differ much. With 4 C₂H₅, 1 of the surface's own F has gone to a new site, and that state's energy includes this, on which the methods can differ much. By a learned potential, the surface with 4 C₂H₅ on its Hf atom and 4 F fewer is metastable by about 0.4 eV. Its own record lists a doubt.", "r²SCAN+rVV10": 1.88, "HSE06-D3(BJ)": 1.75, "rev-vdW-DF2": 1.8, "ωB97M-V": 1.86}, {"member": "amorphous HfO₂ with 6.7 F per nm²", "note": "[Hf with 3 C₂H₅] + Zn(C₂H₅)₂ → [Hf with 4 C₂H₅] + ZnF(C₂H₅). It starts from a rebuilt surface, 0.21 eV below the prepared one in r²SCAN+rVV10, in which the Hf atom has 5 F and 1 O as neighbours. An O and an F beside that atom have traded sites. With 3 C₂H₅, a ligand is mainly bonded to a neighbouring Hf atom. With 4 C₂H₅, a ligand is mainly bonded to a neighbouring Hf atom. By a learned potential, the surface with 3 C₂H₅ on its Hf atom and 3 F fewer is metastable by about 0.5 eV. The whole face can rebuild to a lower form. Its own record lists a doubt.", "r²SCAN+rVV10": 1.74, "HSE06-D3(BJ)": 1.62, "rev-vdW-DF2": 1.67, "RPBE": 2.07, "ωB97M-V": 1.7}, {"member": "amorphous ZrF₄", "note": "[Zr with 3 C₂H₅] + Zn(C₂H₅)₂ → [Zr with 4 C₂H₅] + ZnF(C₂H₅). With 3 C₂H₅, a form with a ligand on a neighbouring atom may lie lower. With 4 C₂H₅, a form with a ligand on a neighbouring atom may lie lower. With 4 C₂H₅, a ligand is mainly bonded to a neighbouring Zr atom. Its own record lists a doubt.", "r²SCAN+rVV10": 1.76, "HSE06-D3(BJ)": 1.7, "rev-vdW-DF2": 1.7, "RPBE": 2.06, "ωB97M-V": 1.81}, {"member": "fluorinated bixbyite In₂O₃(111), with 3.4 F per nm²", "note": "No reliable value was found."}, {"member": "fluorinated monoclinic HfO₂(-111), with 18.3 F per nm²", "note": "[Hf with 3 C₂H₅] + Zn(C₂H₅)₂ → [Hf with 4 C₂H₅] + ZnF(C₂H₅). It starts from a rebuilt surface, 1.19 eV below the prepared one in r²SCAN+rVV10, in which the Hf atom has already come out onto the surface, 6.3 Å from its site, and has 6 F as neighbours. An O and an F have also traded sites 8 Å from that atom, which gives 0.2 eV of that gain. With 3 C₂H₅, a form with a ligand on a neighbouring atom may lie lower. With 3 C₂H₅, 1 of the surface's own O has changed site. That state's energy includes this, on which the methods can differ much. With 3 C₂H₅, the Hf atom has moved 6.4 Å from its place in the rebuilt surface. With 4 C₂H₅, a form with a ligand on a neighbouring atom may lie lower. With 4 C₂H₅, 1 of the surface's own O has changed site. That state's energy includes this, on which the methods can differ much. With 4 C₂H₅, the Hf atom has moved 6.2 Å from its place in the rebuilt surface. The whole face can rebuild to a lower form. Its own record lists a doubt.", "r²SCAN+rVV10": 1.84, "HSE06-D3(BJ)": 1.77, "rev-vdW-DF2": 1.78, "RPBE": 2.29, "ωB97M-V": 1.78}, {"member": "fluorinated monoclinic ZrO₂(-111), with 18.0 F per nm²", "note": "[Zr with 3 C₂H₅] + Zn(C₂H₅)₂ → [Zr with 4 C₂H₅] + ZnF(C₂H₅). It starts from a rebuilt surface, 0.85 eV below the prepared one in r²SCAN+rVV10, in which the Zr atom has already come out onto the surface, 6.4 Å from its site, and has 6 F as neighbours. An O and an F have also traded sites 8 Å from that atom, which gives 0.2 eV of that gain. With 3 C₂H₅, a form with a ligand on a neighbouring atom may lie lower. With 3 C₂H₅, 1 of the surface's own O has changed site. That state's energy includes this, on which the methods can differ much. With 3 C₂H₅, the Zr atom has moved 6.4 Å from its place in the rebuilt surface. With 4 C₂H₅, a form with a ligand on a neighbouring atom may lie lower. With 4 C₂H₅, 1 of the surface's own O has changed site. That state's energy includes this, on which the methods can differ much. With 4 C₂H₅, the Zr atom has moved 6.5 Å from its place in the rebuilt surface. With 4 C₂H₅, a ligand is mainly bonded to a neighbouring Zr atom. The whole face can rebuild to a lower form. Its own record lists a doubt.", "r²SCAN+rVV10": 1.7, "HSE06-D3(BJ)": 1.59, "rev-vdW-DF2": 1.63, "RPBE": 2.0, "ωB97M-V": 1.72}, {"member": "fluorinated rutile SnO₂(110), with 9.3 F per nm²", "note": "[Sn with 3 C₂H₅] + Zn(C₂H₅)₂ → [Sn with 4 C₂H₅] + ZnF(C₂H₅). With 3 C₂H₅, 2 of the surface's own O have changed site. That state's energy includes this, on which the methods can differ much. With 3 C₂H₅, the Sn atom has moved 5.2 Å from its site, and is already partly removed. On the surface SnC₈H₂₀ is held as a cation, with a Bader charge of +0.5. With 4 C₂H₅, the Sn atom has moved 6.8 Å from its site, and is already partly removed. By a learned potential, the surface with 3 C₂H₅ on its Sn atom and 3 F fewer is metastable by about 2.2 eV. Its own record lists a doubt.", "r²SCAN+rVV10": 1.04, "HSE06-D3(BJ)": 1.06, "rev-vdW-DF2": 0.73, "RPBE": 0.76, "ωB97M-V": 1.06}, {"member": "fluorinated wurtzite ZnO(10-10), with 11.9 F per nm²", "note": "[Zn with 1 C₂H₅] + Zn(C₂H₅)₂ → [Zn with 2 C₂H₅] + ZnF(C₂H₅). With 1 C₂H₅, 1 of the surface's own O has changed site. That state's energy includes this, on which the methods can differ much. With 1 C₂H₅, the Zn atom has moved 4.5 Å from its site, and is already partly removed. With 2 C₂H₅, 1 of the surface's own O has changed site. That state's energy includes this, on which the methods can differ much. With 2 C₂H₅, the Zn atom has moved 4.3 Å from its site, and is already partly removed. By a learned potential, the surface with 2 C₂H₅ on its Zn atom and 2 F fewer is metastable by about 0.5 eV. The whole face can rebuild to a lower form.", "r²SCAN+rVV10": 0.41, "HSE06-D3(BJ)": 0.3, "rev-vdW-DF2": 0.39, "RPBE": 0.62}, {"member": "fluorinated α-Al₂O₃(0001), with 10.2 F per nm²", "note": "[Al with 2 C₂H₅] + Zn(C₂H₅)₂ → [Al with 3 C₂H₅] + ZnF(C₂H₅). It starts from a rebuilt surface, 0.97 eV below the prepared one in r²SCAN+rVV10, in which the Al atom has moved 5.5 Å and has 3 F and 3 O as neighbours. With 2 C₂H₅, the Al atom has moved 2.1 Å from its place in the rebuilt surface. With 3 C₂H₅, the Al atom has moved 2.2 Å from its place in the rebuilt surface. By a learned potential, the surface with 3 C₂H₅ on its Al atom and 3 F fewer is metastable by about 1.8 eV. Its own record lists a doubt.", "r²SCAN+rVV10": 1.18, "HSE06-D3(BJ)": 1.07, "rev-vdW-DF2": 1.1, "RPBE": 1.45, "ωB97M-V": 1.14}, {"member": "fluorinated α-Al₂O₃(0001), with 15.3 F per nm²", "note": "[Al with 2 C₂H₅] + Zn(C₂H₅)₂ → [Al with 3 C₂H₅] + ZnF(C₂H₅). With 3 C₂H₅, the Al atom has moved 3.6 Å from its site, and is already partly removed. Its own record lists a doubt.", "r²SCAN+rVV10": 2.0, "HSE06-D3(BJ)": 1.89, "rev-vdW-DF2": 1.48, "RPBE": 0.55, "ωB97M-V": 1.88}, {"member": "fluorinated β-Ga₂O₃(010), with 11.6 F per nm²", "note": "One of its states wasn't found as a sound minimum, though it may have one."}, {"member": "α-AlF₃(01-12) at its fivefold site", "note": "No reliable value was found."}, {"member": "α-AlF₃(01-12) at its sixfold site", "note": "No reliable value was found."}, {"member": "α-AlF₃(01-12) with one added AlF₃ unit", "note": "[Al with 2 C₂H₅] + Zn(C₂H₅)₂ → [Al with 3 C₂H₅] + ZnF(C₂H₅). With 2 C₂H₅, the Al atom has moved 2.3 Å from its site. With 3 C₂H₅, the Al atom has moved 2.3 Å from its site, and is already partly removed. By DFT, the surface with 3 C₂H₅ on its Al atom and 3 F fewer is metastable by about 0.8 eV.", "r²SCAN+rVV10": 1.72, "HSE06-D3(BJ)": 1.61, "rev-vdW-DF2": 1.58, "RPBE": 1.78, "ωB97M-V": 1.69}, {"member": "α-AlF₃(11-20)", "note": "[Al with 2 C₂H₅] + Zn(C₂H₅)₂ → [Al with 3 C₂H₅] + ZnF(C₂H₅). By a learned potential, the surface with 3 C₂H₅ on its Al atom and 3 F fewer is metastable by about 1.8 eV.", "r²SCAN+rVV10": 1.39, "HSE06-D3(BJ)": 1.34, "rev-vdW-DF2": 1.31, "RPBE": 1.56, "ωB97M-V": 1.36}, {"member": "β-PbF₂(111)", "note": "[Pb with 1 C₂H₅] + Zn(C₂H₅)₂ → [Pb with 2 C₂H₅] + ZnF(C₂H₅). With 1 C₂H₅, 4 of the surface's own F have gone to new sites, and that state's energy includes this, on which the methods can differ much. With 2 C₂H₅, 1 of the surface's own F has gone to a new site, and that state's energy includes this, on which the methods can differ much. By a learned potential, the surface with 2 C₂H₅ on its Pb atom and 2 F fewer is metastable by about 1.8 eV. With a first anionic ligand this site rebuilds locally, which in three cases gained only 0.1 to 0.2 eV in r²SCAN+rVV10. The other methods probably differ mostly over that, and not over the exchange. The vacancy rebuilds likewise. The whole face can rebuild to a lower form. Its own record lists a doubt.", "r²SCAN+rVV10": 1.19, "HSE06-D3(BJ)": 0.74, "rev-vdW-DF2": 0.78, "RPBE": 0.51, "ωB97M-V": 1.17}, {"member": "β-ZrF₄(-111)", "note": "[Zr with 3 C₂H₅] + Zn(C₂H₅)₂ → [Zr with 4 C₂H₅] + ZnF(C₂H₅). With 3 C₂H₅, a form with a ligand on a neighbouring atom may lie lower. With 4 C₂H₅, a ligand is mainly bonded to a neighbouring Zr atom. By DFT, the surface with 4 C₂H₅ on its Zr atom and 4 F fewer is metastable by about 0.3 eV.", "r²SCAN+rVV10": 1.83, "HSE06-D3(BJ)": 1.66, "rev-vdW-DF2": 1.72, "ωB97M-V": 1.94}, {"member": "β-ZrF₄(100)", "note": "[Zr with 3 C₂H₅] + Zn(C₂H₅)₂ → [Zr with 4 C₂H₅] + ZnF(C₂H₅). With 3 C₂H₅, a form with a ligand on a neighbouring atom may lie lower. With 4 C₂H₅, a form with a ligand on a neighbouring atom may lie lower. With 4 C₂H₅, a ligand is mainly bonded to a neighbouring Zr atom. With 4 C₂H₅, the bonding C of one lies under the surface, and no way there was calculated. So that state's energy isn't that of binding on top.", "r²SCAN+rVV10": 1.8, "HSE06-D3(BJ)": 1.88, "rev-vdW-DF2": 1.81, "RPBE": 2.57, "ωB97M-V": 1.91}, {"member": "β-ZrF₄(100) with one added ZrF₄ unit", "note": "[Zr with 3 C₂H₅] + Zn(C₂H₅)₂ → [Zr with 4 C₂H₅] + ZnF(C₂H₅). It starts from a rebuilt surface, 0.06 eV below the prepared one in r²SCAN+rVV10, in which the Zr atom has 6 F as neighbours. HSE06-D3(BJ), rev-vdW-DF2 and above all RPBE put the prepared surface below the rebuilt one, which shifts their values wherever only one side is rebuilt. With 3 C₂H₅, a form with a ligand on a neighbouring atom may lie lower. With 3 C₂H₅, a ligand is mainly bonded to a neighbouring Zr atom. With 4 C₂H₅, a form with a ligand on a neighbouring atom may lie lower. With 4 C₂H₅, the Zr atom has moved 2.1 Å from its place in the rebuilt surface.", "r²SCAN+rVV10": 1.89, "HSE06-D3(BJ)": 1.85, "rev-vdW-DF2": 1.81, "RPBE": 2.0, "ωB97M-V": 1.94}]}, {"quantity": "the energy of the whole removal from this site by that reagent, in eV", "methods_and_checks": ["A model of a step in thermal atomic layer etching. Materials and reagents are varied systematically, so this pair needn't be a known or workable etch. Each value is the energy of its equation's right side less the left, so a large positive one is a very unfavourable step. What isn't in square brackets is a gas. Each gas is the one written molecule, though some would condense or form dimers, as those of Al and Ga do strongly. Plane-wave PAW DFT, with no zero-point terms. Learned potentials proposed the structures, r²SCAN+rVV10 converged them, and any other method is a single point on those. RPBE has no dispersion term, so can put a state that dispersion binds, as it does a large adsorbed molecule, far too high. This sort missed our check against the temperatures at which chlorosilanes and TiCl₄ begin to etch fluoride powders, which tests only an order. Over 17 cases, the energy of an atom's whole removal from one flat face in r²SCAN+rVV10 put 28 of 38 like pairs (74%) in the measured order, where the mark was 75% and chance gives 50%. Those cases rest on seven slabs, and no other ligand or sort of surface was tested. With two or more ligands on the atom, one search alone can miss a far lower form. "], "members": [{"member": "CaF₂(111)", "note": "[surface] + 2 Zn(C₂H₅)₂ → [vacancy] + Ca(C₂H₅)₂ + 2 ZnF(C₂H₅).", "r²SCAN+rVV10": 9.71, "HSE06-D3(BJ)": 9.65, "rev-vdW-DF2": 9.09, "RPBE": 7.95, "ωB97M-V": 9.87}, {"member": "CdF₂(111)", "note": "[surface] + 2 Zn(C₂H₅)₂ → [vacancy] + Cd(C₂H₅)₂ + 2 ZnF(C₂H₅).", "r²SCAN+rVV10": 3.86, "HSE06-D3(BJ)": 3.26, "rev-vdW-DF2": 2.81, "RPBE": 1.55, "ωB97M-V": 3.83}, {"member": "GaF₃(01-12) at its fivefold site", "note": "[surface] + 3 Zn(C₂H₅)₂ → [vacancy] + Ga(C₂H₅)₃ + 3 ZnF(C₂H₅). In r²SCAN+rVV10 the vacancy can heal by 1.1 eV.", "r²SCAN+rVV10": 4.0, "HSE06-D3(BJ)": 3.47, "rev-vdW-DF2": 2.92, "RPBE": 1.6, "ωB97M-V": 3.76}, {"member": "GaF₃(01-12) at its sixfold site", "note": "[surface] + 3 Zn(C₂H₅)₂ → [vacancy] + Ga(C₂H₅)₃ + 3 ZnF(C₂H₅). In r²SCAN+rVV10 the vacancy can heal by 1.0 eV.", "r²SCAN+rVV10": 3.91, "HSE06-D3(BJ)": 3.35, "rev-vdW-DF2": 2.81, "RPBE": 1.37, "ωB97M-V": 3.6}, {"member": "GaF₃(01-12) with one added GaF₃ unit", "note": "[surface] + 3 Zn(C₂H₅)₂ → [vacancy] + Ga(C₂H₅)₃ + 3 ZnF(C₂H₅).", "r²SCAN+rVV10": 2.25, "HSE06-D3(BJ)": 1.72, "rev-vdW-DF2": 1.34, "RPBE": 0.26, "ωB97M-V": 2.01}, {"member": "HfF₄(-111)", "note": "[surface] + 4 Zn(C₂H₅)₂ → [vacancy] + Hf(C₂H₅)₄ + 4 ZnF(C₂H₅). This slab ends otherwise than ZrF₄'s of the same face, with two terminal F on the site for one, so their difference isn't the element's.", "r²SCAN+rVV10": 7.84, "HSE06-D3(BJ)": 7.61, "rev-vdW-DF2": 7.17, "RPBE": 6.17, "ωB97M-V": 7.85}, {"member": "HfF₄(100)", "note": "[surface] + 4 Zn(C₂H₅)₂ → [vacancy] + Hf(C₂H₅)₄ + 4 ZnF(C₂H₅).", "r²SCAN+rVV10": 8.52, "HSE06-D3(BJ)": 8.04, "rev-vdW-DF2": 7.52, "RPBE": 5.82, "ωB97M-V": 8.58}, {"member": "HfF₄(100) with one added HfF₄ unit", "note": "[surface] + 4 Zn(C₂H₅)₂ → [vacancy] + Hf(C₂H₅)₄ + 4 ZnF(C₂H₅). It starts from a rebuilt surface, 0.09 eV below the prepared one in r²SCAN+rVV10, in which the Hf atom has 6 F as neighbours. HSE06-D3(BJ), rev-vdW-DF2 and above all RPBE put the prepared surface below the rebuilt one, which shifts their values wherever only one side is rebuilt.", "r²SCAN+rVV10": 7.09, "HSE06-D3(BJ)": 6.42, "rev-vdW-DF2": 6.09, "ωB97M-V": 7.17}, {"member": "InF₃(01-12)", "note": "[surface] + 3 Zn(C₂H₅)₂ → [vacancy] + In(C₂H₅)₃ + 3 ZnF(C₂H₅).", "r²SCAN+rVV10": 3.85, "HSE06-D3(BJ)": 3.29, "rev-vdW-DF2": 2.77, "RPBE": 1.59, "ωB97M-V": 3.59}, {"member": "LaF₃(0001)", "note": "[surface] + 3 Zn(C₂H₅)₂ → [vacancy] + La(C₂H₅)₃ + 3 ZnF(C₂H₅).", "r²SCAN+rVV10": 10.69, "HSE06-D3(BJ)": 10.26, "rev-vdW-DF2": 9.78, "RPBE": 7.67, "ωB97M-V": 11.08}, {"member": "LiF(100)", "note": "[surface] + Zn(C₂H₅)₂ → [vacancy] + Li(C₂H₅) + ZnF(C₂H₅).", "r²SCAN+rVV10": 5.7, "HSE06-D3(BJ)": 5.76, "rev-vdW-DF2": 5.32, "RPBE": 4.72, "ωB97M-V": 5.58}, {"member": "MgF₂(110)", "note": "[surface] + 2 Zn(C₂H₅)₂ → [vacancy] + Mg(C₂H₅)₂ + 2 ZnF(C₂H₅). In r²SCAN+rVV10 the vacancy can heal by 1.0 eV.", "r²SCAN+rVV10": 8.2, "HSE06-D3(BJ)": 7.86, "rev-vdW-DF2": 7.32, "RPBE": 6.19, "ωB97M-V": 7.9}, {"member": "NiF₂(110)", "note": "[surface] + 2 Zn(C₂H₅)₂ → [vacancy] + Ni(C₂H₅)₂ + 2 ZnF(C₂H₅). The Ni ion's spin changes, on which methods differ much. In r²SCAN+rVV10 the vacancy can heal by 0.9 eV. HSE06-D3(BJ) and rev-vdW-DF2 are less sure here. Its own record lists a doubt.", "r²SCAN+rVV10": 4.7, "HSE06-D3(BJ)": 4.8, "rev-vdW-DF2": 2.69, "RPBE": 1.78, "ωB97M-V": 5.26}, {"member": "ScF₃(100) at its fivefold site", "note": "[surface] + 3 Zn(C₂H₅)₂ → [vacancy] + Sc(C₂H₅)₃ + 3 ZnF(C₂H₅). In r²SCAN+rVV10 the vacancy can heal by 0.5 eV. Its own record lists a doubt.", "r²SCAN+rVV10": 9.07, "HSE06-D3(BJ)": 9.64, "rev-vdW-DF2": 8.84, "RPBE": 8.85, "ωB97M-V": 9.27}, {"member": "SnF₄(001)", "note": "[surface] + 4 Zn(C₂H₅)₂ → [vacancy] + Sn(C₂H₅)₄ + 4 ZnF(C₂H₅). Its own record lists a doubt.", "r²SCAN+rVV10": 2.78, "HSE06-D3(BJ)": 2.06, "rev-vdW-DF2": 1.35, "RPBE": -0.1, "ωB97M-V": 2.35}, {"member": "SrF₂(111)", "note": "[surface] + 2 Zn(C₂H₅)₂ → [vacancy] + Sr(C₂H₅)₂ + 2 ZnF(C₂H₅).", "r²SCAN+rVV10": 9.95, "HSE06-D3(BJ)": 9.85, "rev-vdW-DF2": 9.36, "RPBE": 8.25, "ωB97M-V": 10.11}, {"member": "ZnF₂(110)", "note": "[surface] + Zn(C₂H₅)₂ → [vacancy] + 2 ZnF(C₂H₅). In r²SCAN+rVV10 the vacancy can heal by 0.7 eV.", "r²SCAN+rVV10": 3.42, "HSE06-D3(BJ)": 3.03, "rev-vdW-DF2": 2.46, "RPBE": 1.22, "ωB97M-V": 3.29}, {"member": "amorphous AlF₃", "note": "[surface] + 3 Zn(C₂H₅)₂ → [vacancy] + Al(C₂H₅)₃ + 3 ZnF(C₂H₅). Its own record lists a doubt.", "r²SCAN+rVV10": 6.7, "HSE06-D3(BJ)": 6.15, "rev-vdW-DF2": 5.88, "RPBE": 4.58, "ωB97M-V": 6.49}, {"member": "amorphous AlOF", "note": "[surface] + 3 Zn(C₂H₅)₂ → [vacancy] + Al(C₂H₅)₃ + 3 ZnF(C₂H₅). It starts from a rebuilt surface, 0.21 eV below the prepared one in r²SCAN+rVV10, in which the Al atom has 4 F and 2 O as neighbours. An O and an F have also traded sites about 5 Å from that atom, which gives 0.05 eV of that gain. Around the vacancy, 1 of the surface's own O has changed site. That state's energy includes this, on which the methods can differ much. In r²SCAN+rVV10 the vacancy can heal by 0.8 eV. Its own record lists a doubt.", "r²SCAN+rVV10": 7.88, "HSE06-D3(BJ)": 7.46, "rev-vdW-DF2": 6.78, "RPBE": 4.94, "ωB97M-V": 7.7}, {"member": "amorphous Al₂O₃ with 7.2 F per nm²", "note": "[surface] + 3 Zn(C₂H₅)₂ → [vacancy] + Al(C₂H₅)₃ + 3 ZnF(C₂H₅). The whole face can rebuild to a lower form. Its own record lists a doubt.", "r²SCAN+rVV10": 5.63, "HSE06-D3(BJ)": 5.43, "rev-vdW-DF2": 4.95, "RPBE": 3.9, "ωB97M-V": 5.45}, {"member": "amorphous GaF₃", "note": "[surface] + 3 Zn(C₂H₅)₂ → [vacancy] + Ga(C₂H₅)₃ + 3 ZnF(C₂H₅). In r²SCAN+rVV10 the vacancy can heal by 0.1 eV. Its own record lists a doubt.", "r²SCAN+rVV10": 2.35, "HSE06-D3(BJ)": 2.02, "rev-vdW-DF2": 1.64, "RPBE": 1.0, "ωB97M-V": 2.2}, {"member": "amorphous HfF₄", "note": "[surface] + 4 Zn(C₂H₅)₂ → [vacancy] + Hf(C₂H₅)₄ + 4 ZnF(C₂H₅). Its own record lists a doubt.", "r²SCAN+rVV10": 7.87, "HSE06-D3(BJ)": 7.54, "rev-vdW-DF2": 7.05, "RPBE": 5.72, "ωB97M-V": 7.95}, {"member": "amorphous HfOF₂", "note": "[surface] + 4 Zn(C₂H₅)₂ → [vacancy] + Hf(C₂H₅)₄ + 4 ZnF(C₂H₅). It starts from a rebuilt surface, 0.24 eV below the prepared one in r²SCAN+rVV10, in which the Hf atom has moved 2.1 Å and has 6 F and 1 O as neighbours. Its own record lists a doubt.", "r²SCAN+rVV10": 8.07, "HSE06-D3(BJ)": 7.46, "rev-vdW-DF2": 7.07, "ωB97M-V": 8.18}, {"member": "amorphous HfO₂ with 6.7 F per nm²", "note": "[surface] + 4 Zn(C₂H₅)₂ → [vacancy] + Hf(C₂H₅)₄ + 4 ZnF(C₂H₅). It starts from a rebuilt surface, 0.21 eV below the prepared one in r²SCAN+rVV10, in which the Hf atom has 5 F and 1 O as neighbours. An O and an F beside that atom have traded sites. Around the vacancy, 1 of the surface's own O has changed site. That state's energy includes this, on which the methods can differ much. The whole face can rebuild to a lower form. Its own record lists a doubt.", "r²SCAN+rVV10": 9.4, "HSE06-D3(BJ)": 9.08, "rev-vdW-DF2": 8.46, "RPBE": 6.98, "ωB97M-V": 9.56}, {"member": "amorphous ZrF₄", "note": "[surface] + 4 Zn(C₂H₅)₂ → [vacancy] + Zr(C₂H₅)₄ + 4 ZnF(C₂H₅). Its own record lists a doubt.", "r²SCAN+rVV10": 7.99, "HSE06-D3(BJ)": 7.71, "rev-vdW-DF2": 7.41, "RPBE": 6.56, "ωB97M-V": 8.12}, {"member": "fluorinated bixbyite In₂O₃(111), with 3.4 F per nm²", "note": "[surface] + 3 Zn(C₂H₅)₂ → [vacancy] + In(C₂H₅)₃ + 3 ZnF(C₂H₅).", "r²SCAN+rVV10": 5.64, "HSE06-D3(BJ)": 5.05, "rev-vdW-DF2": 4.46, "RPBE": 2.98, "ωB97M-V": 5.59}, {"member": "fluorinated monoclinic HfO₂(-111), with 18.3 F per nm²", "note": "[surface] + 4 Zn(C₂H₅)₂ → [vacancy] + Hf(C₂H₅)₄ + 4 ZnF(C₂H₅). It starts from a rebuilt surface, 1.19 eV below the prepared one in r²SCAN+rVV10, in which the Hf atom has already come out onto the surface, 6.3 Å from its site, and has 6 F as neighbours. An O and an F have also traded sites 8 Å from that atom, which gives 0.2 eV of that gain. The whole face can rebuild to a lower form. Its own record lists a doubt.", "r²SCAN+rVV10": 7.65, "HSE06-D3(BJ)": 7.4, "rev-vdW-DF2": 7.01, "RPBE": 6.04, "ωB97M-V": 7.76}, {"member": "fluorinated monoclinic ZrO₂(-111), with 18.0 F per nm²", "note": "[surface] + 4 Zn(C₂H₅)₂ → [vacancy] + Zr(C₂H₅)₄ + 4 ZnF(C₂H₅). It starts from a rebuilt surface, 0.85 eV below the prepared one in r²SCAN+rVV10, in which the Zr atom has already come out onto the surface, 6.4 Å from its site, and has 6 F as neighbours. An O and an F have also traded sites 8 Å from that atom, which gives 0.2 eV of that gain. The whole face can rebuild to a lower form. Its own record lists a doubt.", "r²SCAN+rVV10": 7.68, "HSE06-D3(BJ)": 7.44, "rev-vdW-DF2": 7.12, "RPBE": 6.11, "ωB97M-V": 7.85}, {"member": "fluorinated rutile SnO₂(110), with 9.3 F per nm²", "note": "[surface] + 4 Zn(C₂H₅)₂ → [vacancy] + Sn(C₂H₅)₄ + 4 ZnF(C₂H₅). Its own record lists a doubt.", "r²SCAN+rVV10": 4.17, "HSE06-D3(BJ)": 3.75, "rev-vdW-DF2": 2.76, "RPBE": 1.1, "ωB97M-V": 4.03}, {"member": "fluorinated wurtzite ZnO(10-10), with 11.9 F per nm²", "note": "[surface] + Zn(C₂H₅)₂ → [vacancy] + 2 ZnF(C₂H₅). Around the vacancy, 1 of the surface's own O has changed site. That state's energy includes this, on which the methods can differ much. The whole face can rebuild to a lower form.", "HSE06-D3(BJ)": 2.03, "rev-vdW-DF2": 1.58, "RPBE": 0.8, "ωB97M-V": 2.12}, {"member": "fluorinated α-Al₂O₃(0001), with 10.2 F per nm²", "note": "[surface] + 3 Zn(C₂H₅)₂ → [vacancy] + Al(C₂H₅)₃ + 3 ZnF(C₂H₅). It starts from a rebuilt surface, 0.97 eV below the prepared one in r²SCAN+rVV10, in which the Al atom has moved 5.5 Å and has 3 F and 3 O as neighbours. Its own record lists a doubt.", "r²SCAN+rVV10": 6.77, "HSE06-D3(BJ)": 6.51, "rev-vdW-DF2": 6.08, "RPBE": 5.01, "ωB97M-V": 6.59}, {"member": "fluorinated α-Al₂O₃(0001), with 15.3 F per nm²", "note": "[surface] + 3 Zn(C₂H₅)₂ → [vacancy] + Al(C₂H₅)₃ + 3 ZnF(C₂H₅). Its own record lists a doubt.", "r²SCAN+rVV10": 7.17, "HSE06-D3(BJ)": 6.82, "rev-vdW-DF2": 6.2, "RPBE": 4.59, "ωB97M-V": 6.96}, {"member": "fluorinated β-Ga₂O₃(010), with 11.6 F per nm²", "note": "[surface] + 3 Zn(C₂H₅)₂ → [vacancy] + Ga(C₂H₅)₃ + 3 ZnF(C₂H₅). In r²SCAN+rVV10 the vacancy can heal by 1.2 eV. The whole face can rebuild to a lower form.", "r²SCAN+rVV10": 4.22, "HSE06-D3(BJ)": 3.59, "rev-vdW-DF2": 3.17, "RPBE": 1.52, "ωB97M-V": 4.12}, {"member": "α-AlF₃(01-12) at its fivefold site", "note": "[surface] + 3 Zn(C₂H₅)₂ → [vacancy] + Al(C₂H₅)₃ + 3 ZnF(C₂H₅). In r²SCAN+rVV10 the vacancy can heal by 0.7 eV.", "r²SCAN+rVV10": 8.01, "HSE06-D3(BJ)": 7.45, "rev-vdW-DF2": 6.95, "RPBE": 5.38, "ωB97M-V": 7.76}, {"member": "α-AlF₃(01-12) at its sixfold site", "note": "[surface] + 3 Zn(C₂H₅)₂ → [vacancy] + Al(C₂H₅)₃ + 3 ZnF(C₂H₅). In r²SCAN+rVV10 the vacancy can heal by 0.8 eV.", "r²SCAN+rVV10": 8.07, "HSE06-D3(BJ)": 7.52, "rev-vdW-DF2": 7.0, "RPBE": 5.47, "ωB97M-V": 7.82}, {"member": "α-AlF₃(01-12) with one added AlF₃ unit", "note": "[surface] + 3 Zn(C₂H₅)₂ → [vacancy] + Al(C₂H₅)₃ + 3 ZnF(C₂H₅).", "r²SCAN+rVV10": 5.82, "HSE06-D3(BJ)": 5.41, "rev-vdW-DF2": 5.04, "RPBE": 3.96, "ωB97M-V": 5.61}, {"member": "α-AlF₃(11-20)", "note": "[surface] + 3 Zn(C₂H₅)₂ → [vacancy] + Al(C₂H₅)₃ + 3 ZnF(C₂H₅). In r²SCAN+rVV10 the vacancy can heal by 0.9 eV.", "r²SCAN+rVV10": 6.59, "HSE06-D3(BJ)": 6.13, "rev-vdW-DF2": 5.71, "RPBE": 4.38, "ωB97M-V": 6.35}, {"member": "β-PbF₂(111)", "note": "[surface] + 2 Zn(C₂H₅)₂ → [vacancy] + Pb(C₂H₅)₂ + 2 ZnF(C₂H₅). With a first anionic ligand this site rebuilds locally, which in three cases gained only 0.1 to 0.2 eV in r²SCAN+rVV10. The other methods probably differ mostly over that, and not over the exchange. The vacancy rebuilds likewise. The whole face can rebuild to a lower form. Its own record lists a doubt.", "r²SCAN+rVV10": 3.41, "HSE06-D3(BJ)": 3.67, "rev-vdW-DF2": 3.92, "RPBE": 3.67, "ωB97M-V": 3.4}, {"member": "β-ZrF₄(-111)", "note": "[surface] + 4 Zn(C₂H₅)₂ → [vacancy] + Zr(C₂H₅)₄ + 4 ZnF(C₂H₅).", "r²SCAN+rVV10": 7.76, "HSE06-D3(BJ)": 7.39, "rev-vdW-DF2": 7.05, "RPBE": 5.75, "ωB97M-V": 7.88}, {"member": "β-ZrF₄(100)", "note": "[surface] + 4 Zn(C₂H₅)₂ → [vacancy] + Zr(C₂H₅)₄ + 4 ZnF(C₂H₅).", "r²SCAN+rVV10": 8.47, "HSE06-D3(BJ)": 8.07, "rev-vdW-DF2": 7.59, "RPBE": 5.87, "ωB97M-V": 8.63}, {"member": "β-ZrF₄(100) with one added ZrF₄ unit", "note": "[surface] + 4 Zn(C₂H₅)₂ → [vacancy] + Zr(C₂H₅)₄ + 4 ZnF(C₂H₅). It starts from a rebuilt surface, 0.06 eV below the prepared one in r²SCAN+rVV10, in which the Zr atom has 6 F as neighbours. HSE06-D3(BJ), rev-vdW-DF2 and above all RPBE put the prepared surface below the rebuilt one, which shifts their values wherever only one side is rebuilt.", "r²SCAN+rVV10": 7.12, "HSE06-D3(BJ)": 6.51, "rev-vdW-DF2": 6.23, "ωB97M-V": 7.26}]}]}